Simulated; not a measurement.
{"material": "P in Ru at 600 K", "family": "solutes at the grain boundaries of liners, plugs and other chip metals", "design": {"metal": "Ru", "solute": "P", "kelvin": 600}, "subject": "A solute's segregation to high-angle grain boundaries of a metal", "method": "The DFT code: r²SCAN with PAW at 420 eV and Gaussian smearing of 0.2 eV, extrapolated to none, with spin where the host is Co, and a starting spin on solutes that may keep one. One solute lies in a crystal of 96 to 128 atoms, or at one of three high-angle boundaries in a periodic bicrystal of 80 to 112. The learned potential PET-OMat (or PET-MAD, for Ti, and for O and F in Co, Mo and W) picks up to four sites at each, and DFT relaxes them. The boundaries' widths, the harmonic vibrations and the thermal expansion come from such a potential. White and Coghlan's isotherm combines the sites. Each energy is corrected, from DFT's stress, for the strain that the cell would release if the grain could swell or the boundary widen. The boundary's stiffness is the potential's.", "check_against_measurements": {"summary": "No usable free energy of one solute was found measured in any of these metals, so the checks are on others. On fourteen pairs in Cu, Ni, Al, Pt and Nb, the change between two solutes was 0.28 eV off, against 0.46 for predicting no change, and on ten in Fe it was 0.55 against 0.35, mostly since P and S were 1.1 and 0.7 eV too strong, with nearly every large change in the right direction. The measured values were about 0.6 of ours, so the error grows with the strength. Four pairs in hcp metals were checked, which is too few for a verdict. Ca and Y in Mg (−0.37 and −0.25 eV) were near the −0.32 and −0.27 that we derived from single boundaries' profiles (Mouhib 2024, whose own value from the peak is about −0.16, and Robson 2016). Co and Cr in Zr were too strong by 1.2 and 0.5 eV, against tracer diffusion's −0.07 and 0 (Corvalán Moya 2007), and the cause is unchecked. In an as-grown Ru film, which needn't be at equilibrium, one impurity that segregates in our calculation wasn't enriched at the boundaries (Wang and co-workers). Nothing checks the deepest site or the added volume, and the clean boundaries' energies, which the reports print, failed a check against hot metals, by threefold in W and Mo.", "properties": {"free energy of segregation to the boundaries": {"bar": "unchecked", "least_change_taken_as_resolved": "0.7 eV"}}, "failed": {"a clean boundary's energy": "an error in a change of 0.60 in the logarithm, against a bar of 0.30 and 0.50 for predicting no change"}}, "limits": "Three ordered boundaries stand for a polycrystal's. The sites fill independently, so solutes neither attract nor repel one another, beyond their own images 5 to 10 Å away. Whether the solute would dissolve or precipitate isn't tested. A site is set aside if the boundary rebuilds around it and stays so without the solute. In the small cell one grain can slide about 1 Å towards a solute. Such sites are kept, and their number is rough. A solute with no preference comes out near −0.05 eV, since the sites that are counted can make several monolayers. The boundaries in Ti, hcp Co and Au include twins or other boundaries of low energy, since some that are more general rebuild in the potential. r²SCAN in the DFT code gives hcp Co a fault of −75 mJ/m², against a measured 27 (Korner 1983), and magnetises Pd, which is held nonmagnetic here. The causes are unchecked. A solute with spin starts from one state in each cell, and no lower one is sought. In test cells of non-magnetic metals, of which only Cu's had a grain boundary, other starts lowered none by more than 0.13 eV, except Co in Au (0.7 eV). At the twist boundaries of Ti and hcp Co, the k-mesh lacks some of the cell's symmetry along its long axis, which the DFT code may warn of. The effect wasn't measured.", "values": [{"property": "volume that one dissolved atom adds", "value": -1.384, "unit": "Å³"}, {"property": "free energy of segregation to the boundaries", "value": -1.267, "unit": "eV"}, {"property": "segregation energy at the deepest site that was calculated", "value": -1.818, "unit": "eV"}], "free_energy_of_segregation_eV_by_kelvin": {"400": -1.321, "500": -1.293, "600": -1.267, "700": -1.243, "800": -1.219, "900": -1.196}, "report": "Ru is hcp here, with a = 2.704 Å, c = 4.262 Å and a bulk modulus of 339 GPa.\nIn the grain, P (in place of one Ru, 12 neighbours at 2.63–2.72 Å and the next at 3.79) changes the volume by -1.38 Å³, or -10% of one Ru atom's. The learned potential PET-OMat relaxed that cell, and r²SCAN relaxed it further.\nThe energy to move one P from the grain to each site, without vibrations, so that a negative one attracts it. The learned potential PET-OMat picked and first relaxed these sites, and r²SCAN in the DFT code relaxed them further wherever its forces asked for that. A site's number names a place in that clean boundary, and is the same for every solute in this metal. Its count can take in other sites that are nearly alike.\n  Σ7(21-30) tilt, clean 1.90 J/m² at 0 K:\n    -1.82 eV, counted as 6.6 sites/nm² (in place of one Ru, 0.2 Å from site 1, 10 neighbours at 2.38–2.72 Å and the next at 3.45)\n    -1.49 eV, counted as 6.6 sites/nm² (interstitial, 8 neighbours at 2.18–2.61 Å and the next at 3.12)\n    -1.38 eV, counted as 6.6 sites/nm² (in place of one Ru, 0.2 Å from site 2, 10 neighbours at 2.45–2.95 Å and the next at 3.57)\n  (11-22) twin, clean 0.77 J/m² at 0 K:\n    -0.66 eV, counted as 16.9 sites/nm² (in place of one Ru, 0.2 Å from site 1, with like sites only 2.50 Å apart, 11 neighbours at 2.45–2.93 Å and the next at 3.60)\n    -0.29 eV, counted as 8.5 sites/nm² (interstitial, 8 neighbours at 2.17–2.60 Å and the next at 3.02)\n  Σ7(0001) twist, clean 1.19 J/m² at 0 K:\n    -1.24 eV, counted as 9.0 sites/nm² (in place of one Ru, with the grains slid, 10 neighbours at 2.29–2.99 Å and the next at 3.27)\n    -1.22 eV, counted as 6.8 sites/nm² (in place of one Ru, 0.3 Å from site 8, 10 neighbours at 2.30–2.95 Å and the next at 3.31)\n    -1.20 eV, counted as 1.1 sites/nm² (in place of one Ru, 0.3 Å from site 10, 10 neighbours at 2.29–2.97 Å and the next at 3.30)\nTo the three boundaries together, at 600 K and a quarter of a monolayer, the free energy of segregation is -1.27 eV. It would be -1.41 without the vibrations and thermal expansion, which are the learned potential's, on the structures that it relaxed.", "cells": [{"cell": "clean grain", "k_mesh": [5, 5, 5], "energy_eV": -565507.420461315, "stress_GPa": [[-0.1759, 0.0, -0.0], [0.0, -0.1759, -0.0], [-0.0, -0.0, -0.1115]], "total_site_moment_bohr_magnetons": 0.0, "start_made_by": "the ideal lattice", "start_angstrom": {"symbols": ["Ru", "Ru", "Ru", "Ru", "Ru", "Ru", "Ru", "Ru", "Ru", "Ru", "Ru", "Ru", "Ru", "Ru", "Ru", "Ru", "Ru", "Ru", "Ru", "Ru", "Ru", "Ru", "Ru", "Ru", "Ru", "Ru", "Ru", "Ru", "Ru", "Ru", "Ru", "Ru", "Ru", "Ru", "Ru", "Ru", "Ru", "Ru", "Ru", "Ru", "Ru", "Ru", "Ru", "Ru", "Ru", "Ru", "Ru", "Ru", "Ru", "Ru", "Ru", "Ru", "Ru", "Ru", "Ru", "Ru", "Ru", "Ru", "Ru", "Ru", "Ru", "Ru", "Ru", "Ru", "Ru", "Ru", "Ru", "Ru", "Ru", "Ru", "Ru", "Ru", "Ru", "Ru", "Ru", "Ru", "Ru", "Ru", "Ru", "Ru", "Ru", "Ru", "Ru", "Ru", "Ru", "Ru", "Ru", "Ru", "Ru", "Ru", "Ru", "Ru", "Ru", "Ru", "Ru", "Ru"], "cell": [[10.8148, 0.0, 0.0], [-5.4074, 9.365892, 0.0], [0.0, 0.0, 12.7848]], "positions": [[0.0, 0.0, 0.0], [0.0, 1.560982, 2.1308], [0.0, 0.0, 4.2616], [0.0, 1.560982, 6.3924], [0.0, 0.0, 8.5232], [0.0, 1.560982, 10.654], [-1.35185, 2.341473, 0.0], [-1.35185, 3.902455, 2.1308], [-1.35185, 2.341473, 4.2616], [-1.35185, 3.902455, 6.3924], [-1.35185, 2.341473, 8.5232], [-1.35185, 3.902455, 10.654], [-2.7037, 4.682946, 0.0], [-2.7037, 6.243928, 2.1308], [-2.7037, 4.682946, 4.2616], [-2.7037, 6.243928, 6.3924], [-2.7037, 4.682946, 8.5232], [-2.7037, 6.243928, 10.654], [-4.05555, 7.024419, 0.0], [-4.05555, 8.585401, 2.1308], [-4.05555, 7.024419, 4.2616], [-4.05555, 8.585401, 6.3924], [-4.05555, 7.024419, 8.5232], [-4.05555, 8.585401, 10.654], [2.7037, 0.0, 0.0], [2.7037, 1.560982, 2.1308], [2.7037, 0.0, 4.2616], [2.7037, 1.560982, 6.3924], [2.7037, 0.0, 8.5232], [2.7037, 1.560982, 10.654], [1.35185, 2.341473, 0.0], [1.35185, 3.902455, 2.1308], [1.35185, 2.341473, 4.2616], [1.35185, 3.902455, 6.3924], [1.35185, 2.341473, 8.5232], [1.35185, 3.902455, 10.654], [0.0, 4.682946, 0.0], [0.0, 6.243928, 2.1308], [0.0, 4.682946, 4.2616], [0.0, 6.243928, 6.3924], [0.0, 4.682946, 8.5232], [0.0, 6.243928, 10.654], [-1.35185, 7.024419, 0.0], [-1.35185, 8.585401, 2.1308], [-1.35185, 7.024419, 4.2616], [-1.35185, 8.585401, 6.3924], [-1.35185, 7.024419, 8.5232], [-1.35185, 8.585401, 10.654], [5.4074, 0.0, 0.0], [5.4074, 1.560982, 2.1308], [5.4074, 0.0, 4.2616], [5.4074, 1.560982, 6.3924], [5.4074, 0.0, 8.5232], [5.4074, 1.560982, 10.654], [4.05555, 2.341473, 0.0], [4.05555, 3.902455, 2.1308], [4.05555, 2.341473, 4.2616], [4.05555, 3.902455, 6.3924], [4.05555, 2.341473, 8.5232], [4.05555, 3.902455, 10.654], [2.7037, 4.682946, 0.0], [2.7037, 6.243928, 2.1308], [2.7037, 4.682946, 4.2616], [2.7037, 6.243928, 6.3924], [2.7037, 4.682946, 8.5232], [2.7037, 6.243928, 10.654], [1.35185, 7.024419, 0.0], [1.35185, 8.585401, 2.1308], [1.35185, 7.024419, 4.2616], [1.35185, 8.585401, 6.3924], [1.35185, 7.024419, 8.5232], [1.35185, 8.585401, 10.654], [8.1111, 0.0, 0.0], [8.1111, 1.560982, 2.1308], [8.1111, 0.0, 4.2616], [8.1111, 1.560982, 6.3924], [8.1111, 0.0, 8.5232], [8.1111, 1.560982, 10.654], [6.75925, 2.341473, 0.0], [6.75925, 3.902455, 2.1308], [6.75925, 2.341473, 4.2616], [6.75925, 3.902455, 6.3924], [6.75925, 2.341473, 8.5232], [6.75925, 3.902455, 10.654], [5.4074, 4.682946, 0.0], [5.4074, 6.243928, 2.1308], [5.4074, 4.682946, 4.2616], [5.4074, 6.243928, 6.3924], [5.4074, 4.682946, 8.5232], [5.4074, 6.243928, 10.654], [4.05555, 7.024419, 0.0], [4.05555, 8.585401, 2.1308], [4.05555, 7.024419, 4.2616], [4.05555, 8.585401, 6.3924], [4.05555, 7.024419, 8.5232], [4.05555, 8.585401, 10.654]]}, "relaxed_by_dft_angstrom": {"symbols": ["Ru", "Ru", "Ru", "Ru", "Ru", "Ru", "Ru", "Ru", "Ru", "Ru", "Ru", "Ru", "Ru", "Ru", "Ru", "Ru", "Ru", "Ru", "Ru", "Ru", "Ru", "Ru", "Ru", "Ru", "Ru", "Ru", "Ru", "Ru", "Ru", "Ru", "Ru", "Ru", "Ru", "Ru", "Ru", "Ru", "Ru", "Ru", "Ru", "Ru", "Ru", "Ru", "Ru", "Ru", "Ru", "Ru", "Ru", "Ru", "Ru", "Ru", "Ru", "Ru", "Ru", "Ru", "Ru", "Ru", "Ru", "Ru", "Ru", "Ru", "Ru", "Ru", "Ru", "Ru", "Ru", "Ru", "Ru", "Ru", "Ru", "Ru", "Ru", "Ru", "Ru", "Ru", "Ru", "Ru", "Ru", "Ru", "Ru", "Ru", "Ru", "Ru", "Ru", "Ru", "Ru", "Ru", "Ru", "Ru", "Ru", "Ru", "Ru", "Ru", "Ru", "Ru", "Ru", "Ru"], "cell": [[10.8148, 0.0, 0.0], [-5.4074, 9.365892, 0.0], [0.0, 0.0, 12.7848]], "positions": [[-0.0, -0.0, -0.0], [0.0, 1.560982, 2.1308], [-0.0, -0.0, 4.2616], [0.0, 1.560982, 6.3924], [-0.0, -0.0, 8.5232], [0.0, 1.560982, 10.654], [-1.35185, 2.341473, -0.0], [-1.35185, 3.902455, 2.1308], [-1.35185, 2.341473, 4.2616], [-1.35185, 3.902455, 6.3924], [-1.35185, 2.341473, 8.5232], [-1.35185, 3.902455, 10.654], [-2.7037, 4.682946, -0.0], [-2.7037, 6.243928, 2.1308], [-2.7037, 4.682946, 4.2616], [-2.7037, 6.243928, 6.3924], [-2.7037, 4.682946, 8.5232], [-2.7037, 6.243928, 10.654], [-4.05555, 7.024419, -0.0], [-4.05555, 8.585401, 2.1308], [-4.05555, 7.024419, 4.2616], [-4.05555, 8.585401, 6.3924], [-4.05555, 7.024419, 8.5232], [-4.05555, 8.585401, 10.654], [2.7037, -0.0, -0.0], [2.7037, 1.560982, 2.1308], [2.7037, -0.0, 4.2616], [2.7037, 1.560982, 6.3924], [2.7037, -0.0, 8.5232], [2.7037, 1.560982, 10.654], [1.35185, 2.341473, -0.0], [1.35185, 3.902455, 2.1308], [1.35185, 2.341473, 4.2616], [1.35185, 3.902455, 6.3924], [1.35185, 2.341473, 8.5232], [1.35185, 3.902455, 10.654], [-0.0, 4.682946, -0.0], [0.0, 6.243928, 2.1308], [-0.0, 4.682946, 4.2616], [0.0, 6.243928, 6.3924], [-0.0, 4.682946, 8.5232], [0.0, 6.243928, 10.654], [-1.35185, 7.024419, -0.0], [-1.35185, 8.585401, 2.1308], [-1.35185, 7.024419, 4.2616], [-1.35185, 8.585401, 6.3924], [-1.35185, 7.024419, 8.5232], [-1.35185, 8.585401, 10.654], [5.4074, -0.0, -0.0], [5.4074, 1.560982, 2.1308], [5.4074, -0.0, 4.2616], [5.4074, 1.560982, 6.3924], [5.4074, -0.0, 8.5232], [5.4074, 1.560982, 10.654], [4.05555, 2.341473, -0.0], [4.05555, 3.902455, 2.1308], [4.05555, 2.341473, 4.2616], [4.05555, 3.902455, 6.3924], [4.05555, 2.341473, 8.5232], [4.05555, 3.902455, 10.654], [2.7037, 4.682946, -0.0], [2.7037, 6.243928, 2.1308], [2.7037, 4.682946, 4.2616], [2.7037, 6.243928, 6.3924], [2.7037, 4.682946, 8.5232], [2.7037, 6.243928, 10.654], [1.35185, 7.024419, -0.0], [1.35185, 8.585401, 2.1308], [1.35185, 7.024419, 4.2616], [1.35185, 8.585401, 6.3924], [1.35185, 7.024419, 8.5232], [1.35185, 8.585401, 10.654], [8.1111, -0.0, -0.0], [8.1111, 1.560982, 2.1308], [8.1111, -0.0, 4.2616], [8.1111, 1.560982, 6.3924], [8.1111, -0.0, 8.5232], [8.1111, 1.560982, 10.654], [6.75925, 2.341473, -0.0], [6.75925, 3.902455, 2.1308], [6.75925, 2.341473, 4.2616], [6.75925, 3.902455, 6.3924], [6.75925, 2.341473, 8.5232], [6.75925, 3.902455, 10.654], [5.4074, 4.682946, -0.0], [5.4074, 6.243928, 2.1308], [5.4074, 4.682946, 4.2616], [5.4074, 6.243928, 6.3924], [5.4074, 4.682946, 8.5232], [5.4074, 6.243928, 10.654], [4.05555, 7.024419, -0.0], [4.05555, 8.585401, 2.1308], [4.05555, 7.024419, 4.2616], [4.05555, 8.585401, 6.3924], [4.05555, 7.024419, 8.5232], [4.05555, 8.585401, 10.654]]}}, {"cell": "grain with one P", "site": "in place of one Ru, 12 neighbours at 2.63–2.72 Å and the next at 3.79", "energy_from_the_grain_eV": 0.0, "k_mesh": [5, 5, 5], "energy_eV": -560375.5208441508, "stress_GPa": [[0.1826, -0.0, -0.0], [-0.0, 0.1826, -0.0], [-0.0, -0.0, 0.2581]], "total_site_moment_bohr_magnetons": 0.0, "start_made_by": "relaxation in the learned potential PET-OMat", "start_angstrom": {"symbols": ["P", "Ru", "Ru", "Ru", "Ru", "Ru", "Ru", "Ru", "Ru", "Ru", "Ru", "Ru", "Ru", "Ru", "Ru", "Ru", "Ru", "Ru", "Ru", "Ru", "Ru", "Ru", "Ru", "Ru", "Ru", "Ru", "Ru", "Ru", "Ru", "Ru", "Ru", "Ru", "Ru", "Ru", "Ru", "Ru", "Ru", "Ru", "Ru", "Ru", "Ru", "Ru", "Ru", "Ru", "Ru", "Ru", "Ru", "Ru", "Ru", "Ru", "Ru", "Ru", "Ru", "Ru", "Ru", "Ru", "Ru", "Ru", "Ru", "Ru", "Ru", "Ru", "Ru", "Ru", "Ru", "Ru", "Ru", "Ru", "Ru", "Ru", "Ru", "Ru", "Ru", "Ru", "Ru", "Ru", "Ru", "Ru", "Ru", "Ru", "Ru", "Ru", "Ru", "Ru", "Ru", "Ru", "Ru", "Ru", "Ru", "Ru", "Ru", "Ru", "Ru", "Ru", "Ru", "Ru"], "cell": [[10.8148, 0.0, 0.0], [-5.4074, 9.365892, 0.0], [0.0, 0.0, 12.7848]], "positions": [[0.000944, 0.003896, 0.004883], [0.000944, 1.553802, 2.128465], [0.000944, 0.003896, 4.251514], [0.000944, 1.561052, 6.397283], [0.000944, 0.003896, 8.543053], [0.000944, 1.553802, 10.666101], [-1.369931, 2.354693, 0.004883], [-1.349926, 3.90817, 2.13826], [-1.349024, 2.344052, 4.265485], [-1.351295, 3.905972, 6.397283], [-1.349024, 2.344052, 8.529082], [-1.349926, 3.90817, 10.656306], [-2.699707, 4.688602, 0.004883], [-2.700691, 6.247763, 2.13826], [-2.702376, 4.687062, 4.266462], [-2.703278, 6.247677, 6.397283], [-2.702376, 4.687062, 8.528105], [-2.700691, 6.247763, 10.656306], [-4.056044, 7.007177, 0.004883], [-4.064198, 8.594835, 2.128465], [-4.054806, 7.030603, 4.265485], [-4.05792, 8.591211, 6.397283], [-4.054806, 7.030603, 8.529082], [-4.064198, 8.594835, 10.666101], [2.722231, 0.015711, 0.004883], [2.703929, 1.564465, 2.135676], [2.702563, 0.002926, 4.265485], [2.70213, 1.563427, 6.397283], [2.702563, 0.002926, 8.529082], [2.703929, 1.564465, 10.65889], [1.37182, 2.354693, 0.004883], [1.351815, 3.90817, 2.13826], [1.350913, 2.344052, 4.265485], [1.353183, 3.905972, 6.397283], [1.350913, 2.344052, 8.529082], [1.351815, 3.90817, 10.656306], [0.000944, 4.686767, 0.004883], [0.000944, 6.247824, 2.135014], [0.000944, 4.687628, 4.267257], [0.000944, 6.247824, 6.397283], [0.000944, 4.687628, 8.527309], [0.000944, 6.247824, 10.659552], [-1.350971, 7.028353, 0.004883], [-1.34982, 8.58754, 2.13826], [-1.350226, 7.027923, 4.267257], [-1.351039, 8.589824, 6.397283], [-1.350226, 7.027923, 8.527309], [-1.34982, 8.58754, 10.656306], [5.408344, 0.000377, 0.004883], [5.408344, 1.565902, 2.138186], [5.408344, 0.003458, 4.266462], [5.408344, 1.564608, 6.397283], [5.408344, 0.003458, 8.528105], [5.408344, 1.565902, 10.65638], [4.056266, 2.345237, 0.004883], [4.057381, 3.905839, 2.138186], [4.054952, 2.344479, 4.266759], [4.05626, 3.906487, 6.397283], [4.054952, 2.344479, 8.527807], [4.057381, 3.905839, 10.65638], [2.701596, 4.688602, 0.004883], [2.70258, 6.247763, 2.13826], [2.704264, 4.687062, 4.266462], [2.705167, 6.247677, 6.397283], [2.704264, 4.687062, 8.528105], [2.70258, 6.247763, 10.656306], [1.352859, 7.028353, 0.004883], [1.351709, 8.58754, 2.13826], [1.352114, 7.027923, 4.267257], [1.352928, 8.589824, 6.397283], [1.352114, 7.027923, 8.527309], [1.351709, 8.58754, 10.656306], [8.094458, 0.015711, 0.004883], [8.11276, 1.564465, 2.135676], [8.114126, 0.002926, 4.265485], [8.114559, 1.563427, 6.397283], [8.114126, 0.002926, 8.529082], [8.11276, 1.564465, 10.65889], [6.760423, 2.345237, 0.004883], [6.759308, 3.905839, 2.138186], [6.761736, 2.344479, 4.266759], [6.760428, 3.906487, 6.397283], [6.761736, 2.344479, 8.527807], [6.759308, 3.905839, 10.65638], [5.408344, 4.687106, 0.004883], [5.408344, 6.248651, 2.135676], [5.408344, 4.688623, 4.266759], [5.408344, 6.250728, 6.397283], [5.408344, 4.688623, 8.527807], [5.408344, 6.248651, 10.65889], [4.057933, 7.007177, 0.004883], [4.066086, 8.594835, 2.128465], [4.056695, 7.030603, 4.265485], [4.059808, 8.591211, 6.397283], [4.056695, 7.030603, 8.529082], [4.066086, 8.594835, 10.666101]]}, "relaxed_by_dft_angstrom": {"symbols": ["P", "Ru", "Ru", "Ru", "Ru", "Ru", "Ru", "Ru", "Ru", "Ru", "Ru", "Ru", "Ru", "Ru", "Ru", "Ru", "Ru", "Ru", "Ru", "Ru", "Ru", "Ru", "Ru", "Ru", "Ru", "Ru", "Ru", "Ru", "Ru", "Ru", "Ru", "Ru", "Ru", "Ru", "Ru", "Ru", "Ru", "Ru", "Ru", "Ru", "Ru", "Ru", "Ru", "Ru", "Ru", "Ru", "Ru", "Ru", "Ru", "Ru", "Ru", "Ru", "Ru", "Ru", "Ru", "Ru", "Ru", "Ru", "Ru", "Ru", "Ru", "Ru", "Ru", "Ru", "Ru", "Ru", "Ru", "Ru", "Ru", "Ru", "Ru", "Ru", "Ru", "Ru", "Ru", "Ru", "Ru", "Ru", "Ru", "Ru", "Ru", "Ru", "Ru", "Ru", "Ru", "Ru", "Ru", "Ru", "Ru", "Ru", "Ru", "Ru", "Ru", "Ru", "Ru", "Ru"], "cell": [[10.8148, 0.0, 0.0], [-5.4074, 9.365892, 0.0], [0.0, 0.0, 12.7848]], "positions": [[0.000944, 0.003896, 0.004883], [0.000944, 1.554944, 2.128108], [0.000944, 0.003896, 4.253476], [0.000944, 1.561996, 6.397283], [0.000944, 0.003896, 8.54109], [0.000944, 1.554944, 10.666458], [-1.37172, 2.351899, 0.004883], [-1.352039, 3.907349, 2.137177], [-1.350649, 2.345357, 4.265025], [-1.352401, 3.905611, 6.397283], [-1.350649, 2.345357, 8.529541], [-1.352039, 3.907349, 10.657389], [-2.701797, 4.687396, 0.004883], [-2.702458, 6.246344, 2.137177], [-2.702256, 4.687131, 4.269682], [-2.704145, 6.2469, 6.397283], [-2.702256, 4.687131, 8.524884], [-2.702458, 6.246344, 10.657389], [-4.059358, 7.007025, 0.004883], [-4.063209, 8.594264, 2.128108], [-4.054488, 7.028544, 4.265025], [-4.057102, 8.590738, 6.397283], [-4.054488, 7.028544, 8.529541], [-4.063209, 8.594264, 10.666458], [2.720706, 0.018657, 0.004883], [2.709396, 1.567622, 2.139519], [2.704505, 0.00368, 4.265025], [2.70093, 1.562734, 6.397283], [2.704505, 0.00368, 8.529541], [2.709396, 1.567622, 10.655047], [1.373608, 2.351899, 0.004883], [1.353928, 3.907349, 2.137177], [1.352537, 2.345357, 4.265025], [1.35429, 3.905611, 6.397283], [1.352537, 2.345357, 8.529541], [1.353928, 3.907349, 10.657389], [0.000944, 4.686407, 0.004883], [0.000944, 6.247824, 2.137299], [0.000944, 4.68632, 4.266035], [0.000944, 6.247824, 6.397283], [0.000944, 4.68632, 8.528531], [0.000944, 6.247824, 10.657268], [-1.351282, 7.028533, 0.004883], [-1.349475, 8.58978, 2.137177], [-1.351359, 7.028577, 4.266035], [-1.350799, 8.590963, 6.397283], [-1.351359, 7.028577, 8.528531], [-1.349475, 8.58978, 10.657389], [5.408344, 0.002789, 0.004883], [5.408344, 1.564678, 2.139921], [5.408344, 0.00332, 4.269682], [5.408344, 1.565511, 6.397283], [5.408344, 0.00332, 8.524884], [5.408344, 1.564678, 10.654646], [4.054494, 2.344214, 0.004883], [4.056321, 3.906451, 2.139921], [4.05348, 2.343629, 4.26604], [4.057042, 3.906035, 6.397283], [4.05348, 2.343629, 8.528527], [4.056321, 3.906451, 10.654646], [2.703685, 4.687396, 0.004883], [2.704347, 6.246344, 2.137177], [2.704145, 4.687131, 4.269682], [2.706033, 6.2469, 6.397283], [2.704145, 4.687131, 8.524884], [2.704347, 6.246344, 10.657389], [1.353171, 7.028533, 0.004883], [1.351363, 8.58978, 2.137177], [1.353247, 7.028577, 4.266035], [1.352688, 8.590963, 6.397283], [1.353247, 7.028577, 8.528531], [1.351363, 8.58978, 10.657389], [8.095983, 0.018657, 0.004883], [8.107292, 1.567622, 2.139519], [8.112183, 0.00368, 4.265025], [8.115759, 1.562734, 6.397283], [8.112183, 0.00368, 8.529541], [8.107292, 1.567622, 10.655047], [6.762195, 2.344214, 0.004883], [6.760368, 3.906451, 2.139921], [6.763209, 2.343629, 4.26604], [6.759647, 3.906035, 6.397283], [6.763209, 2.343629, 8.528527], [6.760368, 3.906451, 10.654646], [5.408344, 4.689152, 0.004883], [5.408344, 6.242337, 2.139519], [5.408344, 4.690323, 4.26604], [5.408344, 6.252113, 6.397283], [5.408344, 4.690323, 8.528527], [5.408344, 6.242337, 10.655047], [4.061247, 7.007025, 0.004883], [4.065098, 8.594264, 2.128108], [4.056377, 7.028544, 4.265025], [4.05899, 8.590738, 6.397283], [4.056377, 7.028544, 8.529541], [4.065098, 8.594264, 10.666458]]}}, {"cell": "clean Σ7(21-30) tilt boundary", "k_mesh": [4, 5, 2], "energy_eV": -518367.3519199305, "stress_GPa": [[-1.9468, 0.0, -0.1943], [0.0, -1.3993, 0.0], [-0.1943, 0.0, 0.2941]], "total_site_moment_bohr_magnetons": 0.0, "start_made_by": "relaxation in the learned potential PET-OMat", "start_angstrom": {"symbols": ["Ru", "Ru", "Ru", "Ru", "Ru", "Ru", "Ru", "Ru", "Ru", "Ru", "Ru", "Ru", "Ru", "Ru", "Ru", "Ru", "Ru", "Ru", "Ru", "Ru", "Ru", "Ru", "Ru", "Ru", "Ru", "Ru", "Ru", "Ru", "Ru", "Ru", "Ru", "Ru", "Ru", "Ru", "Ru", "Ru", "Ru", "Ru", "Ru", "Ru", "Ru", "Ru", "Ru", "Ru", "Ru", "Ru", "Ru", "Ru", "Ru", "Ru", "Ru", "Ru", "Ru", "Ru", "Ru", "Ru", "Ru", "Ru", "Ru", "Ru", "Ru", "Ru", "Ru", "Ru", "Ru", "Ru", "Ru", "Ru", "Ru", "Ru", "Ru", "Ru", "Ru", "Ru", "Ru", "Ru", "Ru", "Ru", "Ru", "Ru", "Ru", "Ru", "Ru", "Ru", "Ru", "Ru", "Ru", "Ru"], "cell": [[8.5232, 0.0, 0.0], [0.0, 7.153318, 0.0], [1.70464, 0.0, 19.963102]], "positions": [[2.776011, 2.467743, 15.39918], [4.81435, 0.773659, 15.719902], [2.808859, 4.809463, 16.422258], [4.910156, 3.308868, 16.615351], [2.728512, 0.270566, 17.133561], [4.891483, 5.930057, 17.470215], [2.756211, 2.788362, 18.078582], [4.881137, 1.284975, 18.338855], [2.767071, 5.379304, 18.95498], [4.892705, 3.832356, 19.229319], [2.755168, 0.773532, 19.828741], [3.191268, 6.391709, 0.158224], [1.053731, 3.332886, 0.757645], [3.179365, 1.785938, 1.031984], [1.065299, 5.880266, 1.648109], [3.190225, 4.376879, 1.908382], [1.054953, 1.235184, 2.516749], [3.217925, 6.894676, 2.853404], [1.03628, 3.856374, 3.371614], [3.137577, 2.355778, 3.564706], [1.132086, 6.391582, 4.267062], [3.170425, 4.697498, 4.587784], [1.891945, 6.044402, 14.569336], [4.115206, 4.350318, 14.248614], [1.859097, 1.232805, 13.546257], [4.0194, 6.885527, 13.353165], [1.939445, 3.847225, 12.834955], [4.038073, 2.353398, 12.4983], [1.911745, 6.365021, 11.889934], [4.048419, 4.861634, 11.62966], [1.900885, 1.802645, 11.013536], [4.036851, 0.255697, 10.739197], [1.912788, 4.350191, 10.139775], [4.033648, 2.81505, 9.847189], [1.909585, 6.909545, 9.247768], [4.045551, 5.362597, 8.973429], [1.898017, 2.303607, 8.357304], [4.034691, 0.800221, 8.097031], [1.908363, 4.811843, 7.488664], [4.006992, 3.318017, 7.15201], [1.927036, 0.279715, 6.6338], [4.087339, 5.932437, 6.440707], [1.83123, 2.814923, 5.738351], [4.054491, 1.120839, 5.417629], [7.037611, 2.467743, 15.39918], [9.07595, 0.773659, 15.719902], [7.070459, 4.809463, 16.422258], [9.171756, 3.308868, 16.615351], [6.990112, 0.270566, 17.133561], [9.153083, 5.930057, 17.470215], [7.017811, 2.788362, 18.078582], [9.142737, 1.284975, 18.338855], [7.028671, 5.379304, 18.95498], [9.154305, 3.832356, 19.229319], [7.016768, 0.773532, 19.828741], [7.452868, 6.391709, 0.158224], [5.315331, 3.332886, 0.757645], [7.440965, 1.785938, 1.031984], [5.326899, 5.880266, 1.648109], [7.451825, 4.376879, 1.908382], [5.316553, 1.235184, 2.516749], [7.479525, 6.894676, 2.853404], [5.29788, 3.856374, 3.371614], [7.399177, 2.355778, 3.564706], [5.393686, 6.391582, 4.267062], [7.432025, 4.697498, 4.587784], [6.153545, 6.044402, 14.569336], [8.376806, 4.350318, 14.248614], [6.120697, 1.232805, 13.546257], [8.281, 6.885527, 13.353165], [6.201045, 3.847225, 12.834955], [8.299673, 2.353398, 12.4983], [6.173345, 6.365021, 11.889934], [8.310019, 4.861634, 11.62966], [6.162485, 1.802645, 11.013536], [8.298451, 0.255697, 10.739197], [6.174388, 4.350191, 10.139775], [8.295248, 2.81505, 9.847189], [6.171185, 6.909545, 9.247768], [8.307151, 5.362597, 8.973429], [6.159617, 2.303607, 8.357304], [8.296291, 0.800221, 8.097031], [6.169963, 4.811843, 7.488664], [8.268592, 3.318017, 7.15201], [6.188636, 0.279715, 6.6338], [8.348939, 5.932437, 6.440707], [6.09283, 2.814923, 5.738351], [8.316091, 1.120839, 5.417629]]}, "relaxed_by_dft_angstrom": {"symbols": ["Ru", "Ru", "Ru", "Ru", "Ru", "Ru", "Ru", "Ru", "Ru", "Ru", "Ru", "Ru", "Ru", "Ru", "Ru", "Ru", "Ru", "Ru", "Ru", "Ru", "Ru", "Ru", "Ru", "Ru", "Ru", "Ru", "Ru", "Ru", "Ru", "Ru", "Ru", "Ru", "Ru", "Ru", "Ru", "Ru", "Ru", "Ru", "Ru", "Ru", "Ru", "Ru", "Ru", "Ru", "Ru", "Ru", "Ru", "Ru", "Ru", "Ru", "Ru", "Ru", "Ru", "Ru", "Ru", "Ru", "Ru", "Ru", "Ru", "Ru", "Ru", "Ru", "Ru", "Ru", "Ru", "Ru", "Ru", "Ru", "Ru", "Ru", "Ru", "Ru", "Ru", "Ru", "Ru", "Ru", "Ru", "Ru", "Ru", "Ru", "Ru", "Ru", "Ru", "Ru", "Ru", "Ru", "Ru", "Ru"], "cell": [[8.5232, 0.0, 0.0], [0.0, 7.153318, 0.0], [1.70464, 0.0, 19.963102]], "positions": [[2.792939, 2.470579, 15.385663], [4.820038, 0.774963, 15.722525], [2.79721, 4.809615, 16.422747], [4.915034, 3.316141, 16.624051], [2.727698, 0.266132, 17.116726], [4.895806, 5.927528, 17.459346], [2.752251, 2.7919, 18.072593], [4.882865, 1.288611, 18.333454], [2.772863, 5.387952, 18.953972], [4.893718, 3.840813, 19.221853], [2.755332, 0.76991, 19.826138], [3.191104, 6.395331, 0.160826], [1.052719, 3.324428, 0.765111], [3.173573, 1.777289, 1.032992], [1.063571, 5.87663, 1.65351], [3.194185, 4.373341, 1.914371], [1.05063, 1.237713, 2.527618], [3.218738, 6.89911, 2.870238], [1.031402, 3.849101, 3.362913], [3.149226, 2.355627, 3.564217], [1.126398, 6.390279, 4.264439], [3.153497, 4.694662, 4.601301], [1.875017, 6.047238, 14.582852], [4.109518, 4.351622, 14.24599], [1.870746, 1.232956, 13.545768], [4.014522, 6.8928, 13.344464], [1.940258, 3.842791, 12.851789], [4.03375, 2.350869, 12.509169], [1.915705, 6.368559, 11.895922], [4.046691, 4.86527, 11.635061], [1.895093, 1.811293, 11.014543], [4.035839, 0.264154, 10.746662], [1.912624, 4.346569, 10.142377], [4.033812, 2.818672, 9.844587], [1.910598, 6.901087, 9.240302], [4.051343, 5.353948, 8.972421], [1.899745, 2.299971, 8.351903], [4.030731, 0.796682, 8.091042], [1.912686, 4.814372, 7.477795], [4.006178, 3.322451, 7.135175], [1.931914, 0.272442, 6.6425], [4.07569, 5.932286, 6.441196], [1.836918, 2.81362, 5.740974], [4.071419, 1.118003, 5.404112], [7.054539, 2.470579, 15.385663], [9.081638, 0.774963, 15.722525], [7.05881, 4.809615, 16.422747], [9.176634, 3.316141, 16.624051], [6.989298, 0.266132, 17.116726], [9.157406, 5.927528, 17.459346], [7.013851, 2.7919, 18.072593], [9.144465, 1.288611, 18.333454], [7.034463, 5.387952, 18.953972], [9.155318, 3.840813, 19.221853], [7.016932, 0.76991, 19.826138], [7.452704, 6.395331, 0.160826], [5.314319, 3.324428, 0.765111], [7.435173, 1.777289, 1.032992], [5.325171, 5.87663, 1.65351], [7.455785, 4.373341, 1.914371], [5.31223, 1.237713, 2.527618], [7.480338, 6.89911, 2.870238], [5.293002, 3.849101, 3.362913], [7.410826, 2.355627, 3.564217], [5.387998, 6.390279, 4.264439], [7.415097, 4.694662, 4.601301], [6.136617, 6.047238, 14.582852], [8.371118, 4.351622, 14.24599], [6.132346, 1.232956, 13.545768], [8.276122, 6.8928, 13.344464], [6.201858, 3.842791, 12.851789], [8.29535, 2.350869, 12.509169], [6.177305, 6.368559, 11.895922], [8.308291, 4.86527, 11.635061], [6.156693, 1.811293, 11.014543], [8.297439, 0.264154, 10.746662], [6.174224, 4.346569, 10.142377], [8.295412, 2.818672, 9.844587], [6.172198, 6.901087, 9.240302], [8.312943, 5.353948, 8.972421], [6.161345, 2.299971, 8.351903], [8.292331, 0.796682, 8.091042], [6.174286, 4.814372, 7.477795], [8.267778, 3.322451, 7.135175], [6.193514, 0.272442, 6.6425], [8.33729, 5.932286, 6.441196], [6.098518, 2.81362, 5.740974], [8.333019, 1.118003, 5.404112]]}}, {"cell": "Σ7(21-30) tilt boundary with one P", "site": "in place of one Ru, 0.2 Å from site 1, 10 neighbours at 2.38–2.72 Å and the next at 3.45", "energy_from_the_grain_eV": -1.818, "k_mesh": [4, 5, 2], "energy_eV": -513237.25372188527, "stress_GPa": [[-1.3461, -0.0532, 0.0675], [-0.0532, -0.7313, -0.5679], [0.0675, -0.5679, 1.6838]], "total_site_moment_bohr_magnetons": 0.0, "start_made_by": "relaxation in the learned potential PET-OMat", "start_angstrom": {"symbols": ["Ru", "Ru", "P", "Ru", "Ru", "Ru", "Ru", "Ru", "Ru", "Ru", "Ru", "Ru", "Ru", "Ru", "Ru", "Ru", "Ru", "Ru", "Ru", "Ru", "Ru", "Ru", "Ru", "Ru", "Ru", "Ru", "Ru", "Ru", "Ru", "Ru", "Ru", "Ru", "Ru", "Ru", "Ru", "Ru", "Ru", "Ru", "Ru", "Ru", "Ru", "Ru", "Ru", "Ru", "Ru", "Ru", "Ru", "Ru", "Ru", "Ru", "Ru", "Ru", "Ru", "Ru", "Ru", "Ru", "Ru", "Ru", "Ru", "Ru", "Ru", "Ru", "Ru", "Ru", "Ru", "Ru", "Ru", "Ru", "Ru", "Ru", "Ru", "Ru", "Ru", "Ru", "Ru", "Ru", "Ru", "Ru", "Ru", "Ru", "Ru", "Ru", "Ru", "Ru", "Ru", "Ru", "Ru", "Ru"], "cell": [[8.5232, 0.0, 0.0], [0.0, 7.153318, 0.0], [1.70464, 0.0, 19.963102]], "positions": [[2.754524, 2.55408, 15.354172], [4.817402, 0.827766, 15.702841], [2.86295, 4.817125, 16.562785], [4.912893, 3.350211, 16.630514], [2.717152, 0.329694, 17.071871], [4.871742, 5.941967, 17.389413], [2.746557, 2.807977, 18.067417], [4.877218, 1.308409, 18.320102], [2.759214, 5.395156, 18.918006], [4.89342, 3.85842, 19.210289], [2.747846, 0.795876, 19.798009], [3.181284, 6.407722, 0.135856], [1.047311, 3.343279, 0.746385], [3.168497, 1.793276, 1.020387], [1.059085, 5.889474, 1.628059], [3.188558, 4.385281, 1.905786], [1.048137, 1.251062, 2.513613], [3.213028, 6.910458, 2.851905], [1.028564, 3.859401, 3.357114], [3.146978, 2.362515, 3.564791], [1.123126, 6.403673, 4.253268], [3.149061, 4.705452, 4.597553], [1.890546, 6.003418, 14.753036], [4.109706, 4.36416, 14.294603], [1.906066, 1.182624, 13.588171], [4.017046, 6.865797, 13.376517], [1.948548, 3.816597, 12.891665], [4.041438, 2.336828, 12.538336], [1.921617, 6.336509, 11.931108], [4.049062, 4.842394, 11.656286], [1.899231, 1.793774, 11.052017], [4.03915, 0.249169, 10.776787], [1.917373, 4.327527, 10.159267], [4.036912, 2.801991, 9.864221], [1.915492, 6.885546, 9.268946], [4.05502, 5.341021, 8.991932], [1.9039, 2.283083, 8.369112], [4.03222, 0.781046, 8.108336], [1.91697, 4.80374, 7.500251], [4.009798, 3.309688, 7.154515], [1.931422, 0.261345, 6.654212], [4.078327, 5.92031, 6.447036], [1.840393, 2.813661, 5.749217], [4.065279, 1.11655, 5.415738], [7.049076, 2.490644, 15.383771], [9.05283, 0.808854, 15.7207], [7.049272, 4.818899, 16.420361], [9.174065, 3.371336, 16.612175], [6.97564, 0.279333, 17.102664], [9.170028, 5.949257, 17.381331], [7.012018, 2.809565, 18.0637], [9.132768, 1.3147, 18.319771], [7.034908, 5.411168, 18.93076], [9.140618, 3.859276, 19.212423], [7.011298, 0.782279, 19.814031], [7.449348, 6.413691, 0.142719], [5.30745, 3.342233, 0.753622], [7.429641, 1.796322, 1.020888], [5.320309, 5.889235, 1.638588], [7.451286, 4.385505, 1.905489], [5.309646, 1.250827, 2.517082], [7.476713, 6.910692, 2.853446], [5.289758, 3.858864, 3.358851], [7.412075, 2.363737, 3.565005], [5.384144, 6.40358, 4.256322], [7.4117, 4.706565, 4.59804], [6.137102, 6.062387, 14.59826], [8.360538, 4.354642, 14.249402], [6.146836, 1.219181, 13.547462], [8.298168, 6.868437, 13.373582], [6.194428, 3.83292, 12.875331], [8.303544, 2.332286, 12.545195], [6.187474, 6.349877, 11.915665], [8.316969, 4.840044, 11.654178], [6.162047, 1.799144, 11.032498], [8.306117, 0.24611, 10.772943], [6.177543, 4.331243, 10.158599], [8.301708, 2.801077, 9.864913], [6.175907, 6.888118, 9.259188], [8.316429, 5.341537, 8.988989], [6.165352, 2.283655, 8.36491], [8.296913, 0.780331, 8.10799], [6.177291, 4.803814, 7.495246], [8.271893, 3.30961, 7.15541], [6.193151, 0.26109, 6.652741], [8.343247, 5.919062, 6.447335], [6.103344, 2.812486, 5.747595], [8.328237, 1.114692, 5.41502]]}, "relaxed_by_dft_angstrom": {"symbols": ["Ru", "Ru", "P", "Ru", "Ru", "Ru", "Ru", "Ru", "Ru", "Ru", "Ru", "Ru", "Ru", "Ru", "Ru", "Ru", "Ru", "Ru", "Ru", "Ru", "Ru", "Ru", "Ru", "Ru", "Ru", "Ru", "Ru", "Ru", "Ru", "Ru", "Ru", "Ru", "Ru", "Ru", "Ru", "Ru", "Ru", "Ru", "Ru", "Ru", "Ru", "Ru", "Ru", "Ru", "Ru", "Ru", "Ru", "Ru", "Ru", "Ru", "Ru", "Ru", "Ru", "Ru", "Ru", "Ru", "Ru", "Ru", "Ru", "Ru", "Ru", "Ru", "Ru", "Ru", "Ru", "Ru", "Ru", "Ru", "Ru", "Ru", "Ru", "Ru", "Ru", "Ru", "Ru", "Ru", "Ru", "Ru", "Ru", "Ru", "Ru", "Ru", "Ru", "Ru", "Ru", "Ru", "Ru", "Ru"], "cell": [[8.5232, 0.0, 0.0], [0.0, 7.153318, 0.0], [1.70464, 0.0, 19.963102]], "positions": [[2.749319, 2.543338, 15.342516], [4.818163, 0.826752, 15.697667], [2.847853, 4.816393, 16.612136], [4.907419, 3.362522, 16.619421], [2.714669, 0.337532, 17.07482], [4.866345, 5.951844, 17.394657], [2.748887, 2.814543, 18.061027], [4.869845, 1.313814, 18.316126], [2.757025, 5.40356, 18.936865], [4.894936, 3.861446, 19.213333], [2.745145, 0.800879, 19.803487], [3.179298, 6.417121, 0.142223], [1.047347, 3.351298, 0.742593], [3.16545, 1.79949, 1.021346], [1.057551, 5.893457, 1.63429], [3.188896, 4.389699, 1.904356], [1.045519, 1.257725, 2.517752], [3.212001, 6.913965, 2.853667], [1.028892, 3.861549, 3.357621], [3.150801, 2.366543, 3.563406], [1.122492, 6.407505, 4.252051], [3.148732, 4.708563, 4.595369], [1.913824, 6.006866, 14.775529], [4.102436, 4.3455, 14.290439], [1.907941, 1.169317, 13.590776], [4.01852, 6.853645, 13.373474], [1.945427, 3.815468, 12.875351], [4.042966, 2.325447, 12.531652], [1.922373, 6.32566, 11.920146], [4.052639, 4.833716, 11.65266], [1.90031, 1.78255, 11.050743], [4.044413, 0.240468, 10.775376], [1.92305, 4.320752, 10.157621], [4.038508, 2.793693, 9.858024], [1.917298, 6.881599, 9.270005], [4.056417, 5.336062, 8.991872], [1.902911, 2.275197, 8.367615], [4.03343, 0.774352, 8.10822], [1.916713, 4.797742, 7.497555], [4.01139, 3.303678, 7.155018], [1.930061, 0.255709, 6.654395], [4.083898, 5.914319, 6.447898], [1.842672, 2.811608, 5.748026], [4.058884, 1.113178, 5.419383], [7.034893, 2.50154, 15.388471], [9.057919, 0.820781, 15.719339], [7.057198, 4.84574, 16.41303], [9.174238, 3.39084, 16.601906], [6.975472, 0.293225, 17.105098], [9.154412, 5.964883, 17.397021], [7.013806, 2.823776, 18.064619], [9.139995, 1.323246, 18.315786], [7.032175, 5.413912, 18.935623], [9.132194, 3.862831, 19.21449], [7.009585, 0.792192, 19.813047], [7.444883, 6.420783, 0.155054], [5.306699, 3.342609, 0.753967], [7.429427, 1.80276, 1.020991], [5.316897, 5.89438, 1.643334], [7.449867, 4.392398, 1.904754], [5.30819, 1.256032, 2.510821], [7.474651, 6.913516, 2.855613], [5.289035, 3.863745, 3.359987], [7.409486, 2.368009, 3.564317], [5.382135, 6.410071, 4.253368], [7.412609, 4.70916, 4.594447], [6.135351, 6.05345, 14.590951], [8.38119, 4.350911, 14.238997], [6.153007, 1.216033, 13.547737], [8.30128, 6.850283, 13.377485], [6.192731, 3.828757, 12.883259], [8.308366, 2.324461, 12.540115], [6.189595, 6.340573, 11.909813], [8.318747, 4.832667, 11.646159], [6.160539, 1.792077, 11.032177], [8.309883, 0.23671, 10.773354], [6.18166, 4.325789, 10.155028], [8.301121, 2.792351, 9.860548], [6.178313, 6.882885, 9.258248], [8.318188, 5.336257, 8.987205], [6.166134, 2.278346, 8.361992], [8.298065, 0.773995, 8.107074], [6.177479, 4.798263, 7.497423], [8.273773, 3.306415, 7.155368], [6.1914, 0.259946, 6.650917], [8.344216, 5.914743, 6.448029], [6.103387, 2.813388, 5.746935], [8.326035, 1.112565, 5.41323]]}}, {"cell": "Σ7(21-30) tilt boundary with one P", "site": "interstitial, 8 neighbours at 2.18–2.61 Å and the next at 3.12", "energy_from_the_grain_eV": -1.491, "k_mesh": [4, 5, 2], "energy_eV": -519127.492953777, "stress_GPa": [[-4.3276, 0.5601, 0.1685], [0.5601, -3.8908, 0.2141], [0.1685, 0.2141, -3.7277]], "total_site_moment_bohr_magnetons": 0.0, "start_made_by": "relaxation in the learned potential PET-OMat", "start_angstrom": {"symbols": ["Ru", "Ru", "Ru", "Ru", "Ru", "Ru", "Ru", "Ru", "Ru", "Ru", "Ru", "Ru", "Ru", "Ru", "Ru", "Ru", "Ru", "Ru", "Ru", "Ru", "Ru", "Ru", "Ru", "Ru", "Ru", "Ru", "Ru", "Ru", "Ru", "Ru", "Ru", "Ru", "Ru", "Ru", "Ru", "Ru", "Ru", "Ru", "Ru", "Ru", "Ru", "Ru", "Ru", "Ru", "Ru", "Ru", "Ru", "Ru", "Ru", "Ru", "Ru", "Ru", "Ru", "Ru", "Ru", "Ru", "Ru", "Ru", "Ru", "Ru", "Ru", "Ru", "Ru", "Ru", "Ru", "Ru", "Ru", "Ru", "Ru", "Ru", "Ru", "Ru", "Ru", "Ru", "Ru", "Ru", "Ru", "Ru", "Ru", "Ru", "Ru", "Ru", "Ru", "Ru", "Ru", "Ru", "Ru", "Ru", "P"], "cell": [[8.5232, 0.0, 0.0], [0.0, 7.153318, 0.0], [1.70464, 0.0, 19.963102]], "positions": [[2.820276, 2.491621, 15.376453], [4.834122, 0.806741, 15.724574], [2.822119, 4.824223, 16.425044], [4.939283, 3.335625, 16.612033], [2.745452, 0.287291, 17.100876], [4.918625, 5.951685, 17.440331], [2.772776, 2.810125, 18.05023], [4.905175, 1.309672, 18.31738], [2.793494, 5.419592, 18.93484], [4.919015, 3.867224, 19.189214], [2.777917, 0.792749, 19.803851], [3.210833, 6.420037, 0.142078], [1.073091, 3.349121, 0.700793], [3.204517, 1.81274, 0.995557], [1.082439, 5.899828, 1.624193], [3.218948, 4.385525, 1.860445], [1.07794, 1.304183, 2.456305], [3.225666, 6.934132, 2.838769], [1.069079, 3.817599, 3.27652], [3.213744, 2.367588, 3.545244], [1.096151, 6.548422, 4.249551], [3.239352, 4.77884, 4.503399], [1.868669, 6.062058, 14.613247], [4.119331, 4.376647, 14.26401], [1.873514, 1.235579, 13.567879], [4.014391, 6.903178, 13.376366], [1.945359, 3.847808, 12.893046], [4.036552, 2.357501, 12.555787], [1.920258, 6.370129, 11.93954], [4.052987, 4.869458, 11.676775], [1.897163, 1.818299, 11.060932], [4.036221, 0.268677, 10.78887], [1.913948, 4.340258, 10.21868], [4.039481, 2.8152, 9.892409], [1.91243, 6.885931, 9.286203], [4.057847, 5.354645, 9.024336], [1.910529, 2.275196, 8.420128], [4.03516, 0.785956, 8.13825], [1.939632, 4.799982, 7.602201], [4.044972, 3.309942, 7.222669], [1.928177, 0.248713, 6.715066], [4.085648, 5.908496, 6.464737], [1.974335, 2.660306, 5.773884], [4.087456, 1.098136, 5.426564], [7.080475, 2.491443, 15.378729], [9.093985, 0.807064, 15.725925], [7.082029, 4.823988, 16.426498], [9.200608, 3.335245, 16.611739], [7.007907, 0.285962, 17.104047], [9.180361, 5.951696, 17.438865], [7.035284, 2.807661, 18.051644], [9.164842, 1.309491, 18.321217], [7.05642, 5.415308, 18.936527], [9.175163, 3.868041, 19.187795], [7.038339, 0.787132, 19.805624], [7.47264, 6.417861, 0.145058], [5.340896, 3.348958, 0.723519], [7.451367, 1.811471, 0.999872], [5.342399, 5.892566, 1.627529], [7.477984, 4.388053, 1.874199], [5.337189, 1.260256, 2.495899], [7.485895, 6.941041, 2.818532], [5.325517, 3.836512, 3.307525], [7.432923, 2.366841, 3.563576], [5.382331, 6.42648, 4.251829], [7.378039, 4.753891, 4.498117], [6.131317, 6.062255, 14.61185], [8.380537, 4.377446, 14.267142], [6.135959, 1.237501, 13.565085], [8.274195, 6.904356, 13.376711], [6.20638, 3.848998, 12.89288], [8.295606, 2.360737, 12.556464], [6.1785, 6.375737, 11.933244], [8.307253, 4.873018, 11.680903], [6.159681, 1.82023, 11.053267], [8.299544, 0.271521, 10.791114], [6.173136, 4.351728, 10.193281], [8.299208, 2.834368, 9.89559], [6.17048, 6.909082, 9.28624], [8.304844, 5.362388, 9.047086], [6.162738, 2.308796, 8.398265], [8.290454, 0.828042, 8.159009], [6.164186, 4.819504, 7.550704], [8.266121, 3.314703, 7.1978], [6.153781, 0.303715, 6.680057], [8.241982, 6.012878, 6.550252], [6.091194, 2.850346, 5.751207], [8.283128, 1.181473, 5.479741], [1.059893, 4.618191, 5.443142]]}, "relaxed_by_dft_angstrom": {"symbols": ["Ru", "Ru", "Ru", "Ru", "Ru", "Ru", "Ru", "Ru", "Ru", "Ru", "Ru", "Ru", "Ru", "Ru", "Ru", "Ru", "Ru", "Ru", "Ru", "Ru", "Ru", "Ru", "Ru", "Ru", "Ru", "Ru", "Ru", "Ru", "Ru", "Ru", "Ru", "Ru", "Ru", "Ru", "Ru", "Ru", "Ru", "Ru", "Ru", "Ru", "Ru", "Ru", "Ru", "Ru", "Ru", "Ru", "Ru", "Ru", "Ru", "Ru", "Ru", "Ru", "Ru", "Ru", "Ru", "Ru", "Ru", "Ru", "Ru", "Ru", "Ru", "Ru", "Ru", "Ru", "Ru", "Ru", "Ru", "Ru", "Ru", "Ru", "Ru", "Ru", "Ru", "Ru", "Ru", "Ru", "Ru", "Ru", "Ru", "Ru", "Ru", "Ru", "Ru", "Ru", "Ru", "Ru", "Ru", "Ru", "P"], "cell": [[8.5232, 0.0, 0.0], [0.0, 7.153318, 0.0], [1.70464, 0.0, 19.963102]], "positions": [[2.82313, 2.485873, 15.376873], [4.840518, 0.809351, 15.723971], [2.833718, 4.823056, 16.425549], [4.946082, 3.331783, 16.60669], [2.753284, 0.28422, 17.093041], [4.928469, 5.949413, 17.429179], [2.783537, 2.809307, 18.051172], [4.917633, 1.306237, 18.312551], [2.807675, 5.418631, 18.932219], [4.93218, 3.86478, 19.185422], [2.792763, 0.791148, 19.801482], [3.22855, 6.417114, 0.13798], [1.090797, 3.348825, 0.696156], [3.21885, 1.813805, 0.989838], [1.103983, 5.904713, 1.616155], [3.231023, 4.377411, 1.85375], [1.095154, 1.300496, 2.431074], [3.247444, 6.930014, 2.820258], [1.079936, 3.835543, 3.301245], [3.218687, 2.356062, 3.538144], [1.124839, 6.560353, 4.242613], [3.287524, 4.772967, 4.490799], [1.863639, 6.0573, 14.615214], [4.112571, 4.381083, 14.26492], [1.863006, 1.234777, 13.57001], [4.005616, 6.904101, 13.380265], [1.935993, 3.84894, 12.895625], [4.026405, 2.359721, 12.566154], [1.906272, 6.371201, 11.939279], [4.036353, 4.872202, 11.678079], [1.879286, 1.819804, 11.066733], [4.024177, 0.271664, 10.791524], [1.89602, 4.342556, 10.22571], [4.024359, 2.814631, 9.894281], [1.893285, 6.884856, 9.29632], [4.043558, 5.360241, 9.041223], [1.889399, 2.276179, 8.414936], [4.02239, 0.791867, 8.150921], [1.928752, 4.793057, 7.627433], [4.024349, 3.303313, 7.230447], [1.915777, 0.256533, 6.718368], [4.068933, 5.910745, 6.465476], [1.945413, 2.672124, 5.764983], [4.0523, 1.095065, 5.438022], [7.085314, 2.485622, 15.376389], [9.098647, 0.809091, 15.725849], [7.092358, 4.82161, 16.426352], [9.207164, 3.332644, 16.608165], [7.01735, 0.280636, 17.098246], [9.190807, 5.948744, 17.427951], [7.046483, 2.804024, 18.050888], [9.177972, 1.306802, 18.31681], [7.071136, 5.415556, 18.933894], [9.186366, 3.864716, 19.187325], [7.051772, 0.783094, 19.802339], [7.488326, 6.41362, 0.143149], [5.356019, 3.343097, 0.716786], [7.470569, 1.810414, 0.995704], [5.362283, 5.8854, 1.625495], [7.497501, 4.382618, 1.87225], [5.356239, 1.253859, 2.475809], [7.505329, 6.935163, 2.801593], [5.348698, 3.833672, 3.298077], [7.454213, 2.356234, 3.560528], [5.399872, 6.43588, 4.254029], [7.389841, 4.731132, 4.519854], [6.126834, 6.058549, 14.611636], [8.374053, 4.380979, 14.267927], [6.123629, 1.236654, 13.56559], [8.266309, 6.90584, 13.378394], [6.195412, 3.852142, 12.897323], [8.283993, 2.362568, 12.565321], [6.167267, 6.374798, 11.934293], [8.291895, 4.873897, 11.687172], [6.146723, 1.827003, 11.056092], [8.28665, 0.272025, 10.791118], [6.158072, 4.353743, 10.199956], [8.285394, 2.833085, 9.889955], [6.152352, 6.917157, 9.292719], [8.2852, 5.365456, 9.051192], [6.141398, 2.311341, 8.399139], [8.278468, 0.828446, 8.156707], [6.141644, 4.827501, 7.574248], [8.230501, 3.318319, 7.188792], [6.131865, 0.311117, 6.684808], [8.22749, 5.992262, 6.560019], [6.064386, 2.877599, 5.748233], [8.254385, 1.164053, 5.476864], [1.114979, 4.669411, 5.457493]]}}, {"cell": "Σ7(21-30) tilt boundary with one P", "site": "in place of one Ru, 0.2 Å from site 2, 10 neighbours at 2.45–2.95 Å and the next at 3.57", "energy_from_the_grain_eV": -1.378, "k_mesh": [4, 5, 2], "energy_eV": -513236.82457207446, "stress_GPa": [[-1.8068, 0.3499, -1.225], [0.3499, -0.9465, -0.4306], [-1.225, -0.4306, 1.1927]], "total_site_moment_bohr_magnetons": 0.0, "start_made_by": "relaxation in the learned potential PET-OMat", "start_angstrom": {"symbols": ["Ru", "Ru", "Ru", "Ru", "Ru", "Ru", "Ru", "Ru", "Ru", "Ru", "Ru", "Ru", "Ru", "Ru", "Ru", "Ru", "Ru", "Ru", "Ru", "Ru", "Ru", "Ru", "Ru", "Ru", "Ru", "Ru", "Ru", "Ru", "Ru", "Ru", "Ru", "Ru", "Ru", "Ru", "Ru", "Ru", "Ru", "Ru", "Ru", "Ru", "Ru", "Ru", "P", "Ru", "Ru", "Ru", "Ru", "Ru", "Ru", "Ru", "Ru", "Ru", "Ru", "Ru", "Ru", "Ru", "Ru", "Ru", "Ru", "Ru", "Ru", "Ru", "Ru", "Ru", "Ru", "Ru", "Ru", "Ru", "Ru", "Ru", "Ru", "Ru", "Ru", "Ru", "Ru", "Ru", "Ru", "Ru", "Ru", "Ru", "Ru", "Ru", "Ru", "Ru", "Ru", "Ru", "Ru", "Ru"], "cell": [[8.5232, 0.0, 0.0], [0.0, 7.153318, 0.0], [1.70464, 0.0, 19.963102]], "positions": [[2.757541, 2.470941, 15.407372], [4.793882, 0.756111, 15.721853], [2.748455, 4.800232, 16.427382], [4.87034, 3.302228, 16.649495], [2.682754, 0.258023, 17.125731], [4.842632, 5.912755, 17.479971], [2.698774, 2.776981, 18.096806], [4.825409, 1.269993, 18.356794], [2.710839, 5.368338, 18.967135], [4.830935, 3.824125, 19.251199], [2.692788, 0.749824, 19.839706], [3.122917, 6.368834, 0.185801], [0.983983, 3.305929, 0.785455], [3.102979, 1.754691, 1.077419], [0.986659, 5.837747, 1.668384], [3.115611, 4.335222, 1.972882], [0.965369, 1.21147, 2.537658], [3.144265, 6.865063, 2.889933], [0.926186, 3.834076, 3.368519], [3.003463, 2.323138, 3.652531], [1.062072, 6.365014, 4.251994], [3.02986, 4.67895, 4.713439], [1.923969, 6.070043, 14.566033], [4.137052, 4.350393, 14.264106], [1.912152, 1.25527, 13.540324], [4.063776, 6.909071, 13.331761], [1.987182, 3.868966, 12.848429], [4.086024, 2.372308, 12.492443], [1.973466, 6.391984, 11.881138], [4.106078, 4.884277, 11.630219], [1.959262, 1.837869, 10.992229], [4.099612, 0.287294, 10.730961], [1.978273, 4.368786, 10.136316], [4.103768, 2.844184, 9.834144], [1.982057, 6.913904, 9.211987], [4.134422, 5.373167, 8.971337], [1.97693, 2.316125, 8.352602], [4.118996, 0.822609, 8.069306], [1.995292, 4.918157, 7.462976], [4.053447, 3.355757, 7.092673], [2.019476, 0.300566, 6.6126], [4.161326, 5.957648, 6.461483], [1.941408, 2.767698, 5.901347], [4.182291, 1.123357, 5.354814], [7.016113, 2.470907, 15.410312], [9.053223, 0.756834, 15.719097], [7.00804, 4.800098, 16.427909], [9.132602, 3.302202, 16.643184], [6.942325, 0.256942, 17.130482], [9.104892, 5.913716, 17.473758], [6.957286, 2.776596, 18.098656], [9.086451, 1.27067, 18.347882], [6.970441, 5.367925, 18.967568], [9.090759, 3.824891, 19.240328], [6.945055, 0.747003, 19.844111], [7.384384, 6.375756, 0.175753], [5.235927, 3.301299, 0.796651], [7.359084, 1.755997, 1.042088], [5.244646, 5.841523, 1.671564], [7.36706, 4.347838, 1.932228], [5.224985, 1.212687, 2.562319], [7.401069, 6.888967, 2.867215], [5.194675, 3.813678, 3.415495], [7.31964, 2.34322, 3.561159], [5.331718, 6.339238, 4.254998], [7.345604, 4.702461, 4.625425], [6.186407, 6.070756, 14.567409], [8.396836, 4.349884, 14.262733], [6.175036, 1.256407, 13.54194], [8.325298, 6.908605, 13.330735], [6.249501, 3.867347, 12.847394], [8.349093, 2.373309, 12.487614], [6.234434, 6.390654, 11.881921], [8.367944, 4.886104, 11.62749], [6.220243, 1.83121, 11.00228], [8.361481, 0.288546, 10.732446], [6.242905, 4.366819, 10.137016], [8.365465, 2.84705, 9.82863], [6.244844, 6.93006, 9.224269], [8.382488, 5.38085, 8.960108], [6.238275, 2.334726, 8.333407], [8.367454, 0.832925, 8.073339], [6.265429, 4.832136, 7.453446], [8.39444, 3.373414, 7.064748], [6.287927, 0.293415, 6.615485], [8.389776, 5.993227, 6.428302], [6.152618, 2.807688, 5.766484], [8.441059, 1.218638, 5.393572]]}, "relaxed_by_dft_angstrom": {"symbols": ["Ru", "Ru", "Ru", "Ru", "Ru", "Ru", "Ru", "Ru", "Ru", "Ru", "Ru", "Ru", "Ru", "Ru", "Ru", "Ru", "Ru", "Ru", "Ru", "Ru", "Ru", "Ru", "Ru", "Ru", "Ru", "Ru", "Ru", "Ru", "Ru", "Ru", "Ru", "Ru", "Ru", "Ru", "Ru", "Ru", "Ru", "Ru", "Ru", "Ru", "Ru", "Ru", "P", "Ru", "Ru", "Ru", "Ru", "Ru", "Ru", "Ru", "Ru", "Ru", "Ru", "Ru", "Ru", "Ru", "Ru", "Ru", "Ru", "Ru", "Ru", "Ru", "Ru", "Ru", "Ru", "Ru", "Ru", "Ru", "Ru", "Ru", "Ru", "Ru", "Ru", "Ru", "Ru", "Ru", "Ru", "Ru", "Ru", "Ru", "Ru", "Ru", "Ru", "Ru", "Ru", "Ru", "Ru", "Ru"], "cell": [[8.5232, 0.0, 0.0], [0.0, 7.153318, 0.0], [1.70464, 0.0, 19.963102]], "positions": [[2.754787, 2.472304, 15.409343], [4.793868, 0.750239, 15.726073], [2.741356, 4.802715, 16.428434], [4.86852, 3.304185, 16.650294], [2.683194, 0.258625, 17.126434], [4.841443, 5.916077, 17.488314], [2.69815, 2.778898, 18.097368], [4.82532, 1.273649, 18.354595], [2.712752, 5.372601, 18.967099], [4.827101, 3.827435, 19.251174], [2.691505, 0.755347, 19.839366], [3.126197, 6.371583, 0.18536], [0.980338, 3.307966, 0.782759], [3.107095, 1.759014, 1.077157], [0.987867, 5.838341, 1.667539], [3.121021, 4.34157, 1.97556], [0.974804, 1.209159, 2.522247], [3.149426, 6.865131, 2.884991], [0.926168, 3.837022, 3.374361], [2.97777, 2.331564, 3.652583], [1.066987, 6.369052, 4.247523], [3.039913, 4.696948, 4.708652], [1.927764, 6.070261, 14.56089], [4.139511, 4.347571, 14.264477], [1.912339, 1.255191, 13.540455], [4.064696, 6.906652, 13.333755], [1.986703, 3.866916, 12.841227], [4.088559, 2.370236, 12.493478], [1.97294, 6.391736, 11.878506], [4.107415, 4.882276, 11.632651], [1.958507, 1.833476, 10.997789], [4.096732, 0.283483, 10.72839], [1.981397, 4.365481, 10.135786], [4.103548, 2.835174, 9.842598], [1.978837, 6.917041, 9.201567], [4.130385, 5.374889, 8.968905], [1.969334, 2.321391, 8.367758], [4.126451, 0.820023, 8.073773], [1.99586, 4.909846, 7.465509], [4.059189, 3.349415, 7.10115], [2.017146, 0.323257, 6.591596], [4.158199, 5.958131, 6.460468], [1.949405, 2.736352, 5.913188], [4.17701, 1.122406, 5.348934], [7.01063, 2.475468, 15.414055], [9.049917, 0.750368, 15.721524], [7.002371, 4.80515, 16.429204], [9.12978, 3.302853, 16.64191], [6.944845, 0.259979, 17.136454], [9.103953, 5.916459, 17.480842], [6.957451, 2.777654, 18.100901], [9.087191, 1.272855, 18.34419], [6.972809, 5.370751, 18.969436], [9.086902, 3.824404, 19.239732], [6.944592, 0.748485, 19.842149], [7.3868, 6.379654, 0.175235], [5.230938, 3.305214, 0.796462], [7.359043, 1.756896, 1.039543], [5.247935, 5.846792, 1.670285], [7.369796, 4.354333, 1.928375], [5.222747, 1.21923, 2.571138], [7.403206, 6.892426, 2.874127], [5.204282, 3.814528, 3.422978], [7.314008, 2.344594, 3.551381], [5.335932, 6.346233, 4.257227], [7.368979, 4.707646, 4.613386], [6.189541, 6.069224, 14.563611], [8.400134, 4.342609, 14.260574], [6.181564, 1.252825, 13.543635], [8.327852, 6.902561, 13.330547], [6.247237, 3.863007, 12.8432], [8.34893, 2.373101, 12.481128], [6.233764, 6.387007, 11.879228], [8.367787, 4.884323, 11.626702], [6.220082, 1.826606, 11.009218], [8.359463, 0.286229, 10.731232], [6.243398, 4.367191, 10.134139], [8.361456, 2.841727, 9.838033], [6.245508, 6.927944, 9.224715], [8.387934, 5.378498, 8.960854], [6.231583, 2.330048, 8.334383], [8.369901, 0.831785, 8.074493], [6.264517, 4.830706, 7.456836], [8.396504, 3.373495, 7.055903], [6.274145, 0.285629, 6.624509], [8.406438, 5.979507, 6.427975], [6.157185, 2.816388, 5.76667], [8.402366, 1.200325, 5.387439]]}}, {"cell": "clean (11-22) twin boundary", "k_mesh": [5, 5, 2], "energy_eV": -471251.61963105586, "stress_GPa": [[1.8758, 0.0, -0.0], [0.0, 1.0378, 0.0626], [-0.0, 0.0626, -0.0302]], "total_site_moment_bohr_magnetons": 0.0, "start_made_by": "relaxation in the learned potential PET-OMat", "start_angstrom": {"symbols": ["Ru", "Ru", "Ru", "Ru", "Ru", "Ru", "Ru", "Ru", "Ru", "Ru", "Ru", "Ru", "Ru", "Ru", "Ru", "Ru", "Ru", "Ru", "Ru", "Ru", "Ru", "Ru", "Ru", "Ru", "Ru", "Ru", "Ru", "Ru", "Ru", "Ru", "Ru", "Ru", "Ru", "Ru", "Ru", "Ru", "Ru", "Ru", "Ru", "Ru", "Ru", "Ru", "Ru", "Ru", "Ru", "Ru", "Ru", "Ru", "Ru", "Ru", "Ru", "Ru", "Ru", "Ru", "Ru", "Ru", "Ru", "Ru", "Ru", "Ru", "Ru", "Ru", "Ru", "Ru", "Ru", "Ru", "Ru", "Ru", "Ru", "Ru", "Ru", "Ru", "Ru", "Ru", "Ru", "Ru", "Ru", "Ru", "Ru", "Ru"], "cell": [[4.682946, 5.046903, -0.0], [-4.682946, 5.046903, -0.0], [0.0, -1.429956, 23.09771]], "positions": [[1.936356, 5.600171, 18.012226], [-1.932537, 3.076719, 18.012226], [-0.398132, -0.16113, 19.093845], [0.40195, 2.362321, 19.093845], [1.94678, 4.169196, 20.263036], [-1.942961, 1.645745, 20.263036], [-0.384989, 3.447389, 21.38852], [0.388808, 0.923937, 21.38852], [-2.73082, 2.715819, 22.542495], [2.734638, 5.239271, 22.542495], [-0.389347, 8.474634, 0.574299], [0.393165, 5.951182, 0.574299], [1.956483, 2.696162, 1.728274], [-1.952665, 5.219613, 1.728274], [-0.394693, 7.021257, 2.853759], [-4.284434, 4.497806, 2.853759], [-2.739604, 6.30468, 4.02295], [2.743423, 3.781229, 4.02295], [-0.405117, 5.590282, 5.104569], [0.408935, 8.113734, 5.104569], [-0.401537, 6.307587, 16.762403], [0.405355, 3.784136, 16.762403], [1.936608, 5.595296, 15.511534], [2.750156, 3.071845, 15.511534], [-0.398147, 4.881123, 14.43096], [0.401965, 2.357672, 14.43096], [1.9464, 4.161735, 13.259635], [-1.942581, 1.638284, 13.259635], [-0.386938, 3.440941, 12.138965], [0.390757, 5.964393, 12.138965], [1.954535, 2.702609, 10.977829], [2.73223, 5.22606, 10.977829], [-0.395073, 1.981815, 9.85716], [0.398891, 4.505266, 9.85716], [1.943326, 6.30933, 8.685835], [2.743438, 3.785878, 8.685835], [-0.404865, 5.595157, 7.605261], [0.408683, 3.071705, 7.605261], [1.939936, 4.882866, 6.354392], [-1.936118, 7.406317, 6.354392], [-2.74659, 5.600171, 18.012226], [2.750408, 3.076719, 18.012226], [-0.398132, 4.885773, 19.093845], [0.40195, 7.409224, 19.093845], [-2.736166, 4.169196, 20.263036], [-1.942961, 6.692647, 20.263036], [4.297956, 3.447389, 21.38852], [0.388808, 5.97084, 21.38852], [1.952126, 2.715819, 22.542495], [-1.948308, 5.239271, 22.542495], [-0.389347, 3.427731, 0.574299], [0.393165, 0.904279, 0.574299], [1.956483, 7.743064, 1.728274], [2.730281, 5.219613, 1.728274], [-0.394693, 1.974354, 2.853759], [0.398511, 4.497806, 2.853759], [1.943341, 6.30468, 4.02295], [-1.939523, 3.781229, 4.02295], [-0.405117, 0.54338, 5.104569], [0.408935, 3.066831, 5.104569], [-0.401537, 1.260684, 16.762403], [-4.277591, 3.784136, 16.762403], [-2.746338, 5.595296, 15.511534], [-1.93279, 3.071845, 15.511534], [-0.398147, -0.16578, 14.43096], [0.401965, 7.404574, 14.43096], [-2.736546, 4.161735, 13.259635], [-1.942581, 6.685187, 13.259635], [-0.386938, 8.487844, 12.138965], [0.390757, 0.91749, 12.138965], [-2.728411, 2.702609, 10.977829], [-1.950716, 5.22606, 10.977829], [-0.395073, 7.028718, 9.85716], [-4.284054, 4.505266, 9.85716], [-2.73962, 6.30933, 8.685835], [-1.939508, 3.785878, 8.685835], [-0.404865, 0.548254, 7.605261], [0.408683, 8.118608, 7.605261], [-2.743009, 4.882866, 6.354392], [-1.936118, 2.359414, 6.354392]]}, "relaxed_by_dft_angstrom": {"symbols": ["Ru", "Ru", "Ru", "Ru", "Ru", "Ru", "Ru", "Ru", "Ru", "Ru", "Ru", "Ru", "Ru", "Ru", "Ru", "Ru", "Ru", "Ru", "Ru", "Ru", "Ru", "Ru", "Ru", "Ru", "Ru", "Ru", "Ru", "Ru", "Ru", "Ru", "Ru", "Ru", "Ru", "Ru", "Ru", "Ru", "Ru", "Ru", "Ru", "Ru", "Ru", "Ru", "Ru", "Ru", "Ru", "Ru", "Ru", "Ru", "Ru", "Ru", "Ru", "Ru", "Ru", "Ru", "Ru", "Ru", "Ru", "Ru", "Ru", "Ru", "Ru", "Ru", "Ru", "Ru", "Ru", "Ru", "Ru", "Ru", "Ru", "Ru", "Ru", "Ru", "Ru", "Ru", "Ru", "Ru", "Ru", "Ru", "Ru", "Ru"], "cell": [[4.682946, 5.046903, 0.0], [-4.682946, 5.046903, 0.0], [0.0, -1.429956, 23.09771]], "positions": [[1.939258, 5.599033, 18.01309], [-1.93544, 3.075581, 18.01309], [-0.406529, -0.155664, 19.085657], [0.410347, 2.367787, 19.085657], [1.948109, 4.169616, 20.267463], [-1.94429, 1.646165, 20.267463], [-0.388038, 3.449269, 21.385978], [0.391856, 0.925818, 21.385978], [-2.73107, 2.711311, 22.546359], [2.734889, 5.234763, 22.546359], [-0.389597, 8.479142, 0.570435], [0.393416, 5.95569, 0.570435], [1.953435, 2.694281, 1.730817], [-1.949617, 5.217732, 1.730817], [-0.393364, 7.020837, 2.849332], [-4.285763, 4.497385, 2.849332], [-2.748002, 6.299214, 4.031138], [2.75182, 3.775763, 4.031138], [-0.402215, 5.59142, 5.103704], [0.406033, 8.114872, 5.103704], [-0.407131, 6.328487, 16.761617], [0.41095, 3.805036, 16.761617], [1.941139, 5.592477, 15.512982], [2.745625, 3.069026, 15.512982], [-0.407214, 4.881771, 14.439165], [0.411032, 2.35832, 14.439165], [1.949992, 4.158378, 13.253565], [-1.946174, 1.634926, 13.253565], [-0.389799, 3.446224, 12.144681], [0.393618, 5.969675, 12.144681], [1.951674, 2.697327, 10.972114], [2.735091, 5.220778, 10.972114], [-0.391481, 1.985172, 9.86323], [0.395299, 4.508624, 9.86323], [1.934259, 6.308682, 8.67763], [2.752505, 3.78523, 8.67763], [-0.400334, 5.597976, 7.603812], [0.404152, 3.074524, 7.603812], [1.934342, 4.861966, 6.355178], [-1.930523, 7.385417, 6.355178], [-2.743688, 5.599033, 18.01309], [2.747506, 3.075581, 18.01309], [-0.406529, 4.891239, 19.085657], [0.410347, 7.41469, 19.085657], [-2.734837, 4.169616, 20.267463], [-1.94429, 6.693068, 20.267463], [4.294908, 3.449269, 21.385978], [0.391856, 5.972721, 21.385978], [1.951876, 2.711311, 22.546359], [-1.948057, 5.234763, 22.546359], [-0.389597, 3.432239, 0.570435], [0.393416, 0.908787, 0.570435], [1.953435, 7.741184, 1.730817], [2.733329, 5.217732, 1.730817], [-0.393364, 1.973934, 2.849332], [0.397183, 4.497385, 2.849332], [1.934944, 6.299214, 4.031138], [-1.931126, 3.775763, 4.031138], [-0.402215, 0.544517, 5.103704], [0.406033, 3.067969, 5.103704], [-0.407131, 1.281584, 16.761617], [-4.271996, 3.805036, 16.761617], [-2.741807, 5.592477, 15.512982], [-1.937321, 3.069026, 15.512982], [-0.407214, -0.165132, 14.439165], [0.411032, 7.405223, 14.439165], [-2.732954, 4.158378, 13.253565], [-1.946174, 6.681829, 13.253565], [-0.389799, 8.493127, 12.144681], [0.393618, 0.922772, 12.144681], [-2.731272, 2.697327, 10.972114], [-1.947855, 5.220778, 10.972114], [-0.391481, 7.032075, 9.86323], [-4.287647, 4.508624, 9.86323], [-2.748687, 6.308682, 8.67763], [-1.930441, 3.78523, 8.67763], [-0.400334, 0.551073, 7.603812], [0.404152, 8.121427, 7.603812], [-2.748604, 4.861966, 6.355178], [-1.930523, 2.338514, 6.355178]]}}, {"cell": "(11-22) twin boundary with one P", "site": "in place of one Ru, 0.2 Å from site 1, with like sites only 2.50 Å apart, 11 neighbours at 2.45–2.93 Å and the next at 3.60", "energy_from_the_grain_eV": -0.657, "k_mesh": [5, 5, 2], "energy_eV": -466120.3731108423, "stress_GPa": [[2.0794, 0.1974, 0.1495], [0.1974, 1.372, -0.0621], [0.1495, -0.0621, 0.8612]], "total_site_moment_bohr_magnetons": 0.0, "start_made_by": "relaxation in the learned potential PET-OMat", "start_angstrom": {"symbols": ["Ru", "Ru", "Ru", "Ru", "Ru", "Ru", "Ru", "Ru", "Ru", "Ru", "Ru", "Ru", "Ru", "Ru", "Ru", "Ru", "Ru", "Ru", "Ru", "Ru", "Ru", "Ru", "Ru", "Ru", "Ru", "Ru", "Ru", "Ru", "Ru", "Ru", "Ru", "Ru", "Ru", "Ru", "Ru", "Ru", "Ru", "Ru", "Ru", "Ru", "Ru", "Ru", "Ru", "Ru", "Ru", "Ru", "Ru", "Ru", "Ru", "Ru", "Ru", "Ru", "Ru", "Ru", "Ru", "Ru", "Ru", "Ru", "Ru", "Ru", "Ru", "Ru", "Ru", "Ru", "Ru", "Ru", "Ru", "Ru", "Ru", "Ru", "Ru", "Ru", "Ru", "Ru", "Ru", "Ru", "P", "Ru", "Ru", "Ru"], "cell": [[4.682946, 5.046903, 0.0], [-4.682946, 5.046903, 0.0], [0.0, -1.429956, 23.09771]], "positions": [[1.943033, 5.598628, 18.016088], [-1.931088, 3.075494, 18.015477], [-0.402176, -0.155984, 19.091772], [0.414705, 2.366782, 19.09], [1.953117, 4.167228, 20.27391], [-1.93966, 1.644286, 20.273867], [-0.382946, 3.446342, 21.393569], [0.396762, 0.922626, 21.396592], [-2.723401, 2.707914, 22.557342], [2.739836, 5.229574, 22.555638], [-0.381672, 8.475066, 0.586141], [0.398485, 5.948774, 0.581324], [1.966464, 2.687879, 1.743018], [-1.943719, 5.212512, 1.742828], [-0.384708, 7.011257, 2.864487], [-4.286124, 4.491946, 2.890057], [-2.738832, 6.294672, 4.045362], [2.774984, 3.779991, 4.052196], [-0.399273, 5.578562, 5.103673], [0.430484, 8.094312, 5.107292], [-0.404363, 6.332036, 16.76191], [0.413981, 3.807182, 16.761216], [1.942461, 5.598546, 15.511888], [2.747645, 3.076026, 15.511974], [-0.406167, 4.889716, 14.435134], [0.411288, 2.365627, 14.435711], [1.95051, 4.16711, 13.246976], [-1.946823, 1.641631, 13.249854], [-0.386638, 3.450856, 12.128614], [0.392536, 5.978235, 12.135335], [1.957218, 2.705089, 10.959909], [2.733684, 5.232271, 10.964985], [-0.404465, 2.013044, 9.88383], [0.406533, 4.5184, 9.852753], [1.941857, 6.33427, 8.668646], [2.765284, 3.80654, 8.648396], [-0.389535, 5.604457, 7.605041], [0.385575, 3.056513, 7.596944], [1.897383, 4.83248, 6.320321], [-1.917392, 7.377792, 6.358356], [-2.740043, 5.598642, 18.01588], [2.752043, 3.075688, 18.015515], [-0.402128, 4.891052, 19.091383], [0.414565, 7.413983, 19.090018], [-2.729698, 4.167244, 20.273981], [-1.939674, 6.691237, 20.273647], [4.300587, 3.446036, 21.395754], [0.397423, 5.969755, 21.395194], [1.958704, 2.706705, 22.556934], [-1.940878, 5.232198, 22.555451], [-0.383071, 3.421544, 0.587312], [0.401719, 0.903512, 0.585462], [1.956388, 7.739855, 1.741288], [2.742318, 5.215177, 1.743483], [-0.386377, 1.954903, 2.875162], [0.409871, 4.485041, 2.857146], [1.958547, 6.285611, 4.045067], [-1.924816, 3.765518, 4.018622], [-0.386833, 0.527459, 5.267255], [0.400448, 3.057156, 5.109355], [-0.404626, 1.284359, 16.761879], [-4.268768, 3.807763, 16.761879], [-2.739558, 5.599997, 15.511509], [-1.934378, 3.075948, 15.511724], [-0.404777, -0.158161, 14.433963], [0.412502, 7.411356, 14.437238], [-2.730719, 4.16665, 13.250526], [-1.944243, 6.692847, 13.244896], [-0.389367, 8.503745, 12.137751], [0.39831, 0.92864, 12.14194], [-2.737188, 2.708251, 10.963998], [-1.947723, 5.229282, 10.967676], [-0.40005, 7.047319, 9.837525], [-4.297945, 4.522072, 9.835187], [-2.725192, 6.318979, 8.667361], [-1.924807, 3.80572, 8.669718], [-0.485291, 0.626781, 7.719455], [0.4246, 8.140174, 7.604234], [-2.704585, 4.863792, 6.334423], [-1.933228, 2.334619, 6.358366]]}, "relaxed_by_dft_angstrom": {"symbols": ["Ru", "Ru", "Ru", "Ru", "Ru", "Ru", "Ru", "Ru", "Ru", "Ru", "Ru", "Ru", "Ru", "Ru", "Ru", "Ru", "Ru", "Ru", "Ru", "Ru", "Ru", "Ru", "Ru", "Ru", "Ru", "Ru", "Ru", "Ru", "Ru", "Ru", "Ru", "Ru", "Ru", "Ru", "Ru", "Ru", "Ru", "Ru", "Ru", "Ru", "Ru", "Ru", "Ru", "Ru", "Ru", "Ru", "Ru", "Ru", "Ru", "Ru", "Ru", "Ru", "Ru", "Ru", "Ru", "Ru", "Ru", "Ru", "Ru", "Ru", "Ru", "Ru", "Ru", "Ru", "Ru", "Ru", "Ru", "Ru", "Ru", "Ru", "Ru", "Ru", "Ru", "Ru", "Ru", "Ru", "P", "Ru", "Ru", "Ru"], "cell": [[4.682946, 5.046903, 0.0], [-4.682946, 5.046903, 0.0], [0.0, -1.429956, 23.09771]], "positions": [[1.945412, 5.59765, 18.014034], [-1.931181, 3.075299, 18.016591], [-0.401437, -0.156708, 19.0916], [0.415682, 2.366954, 19.090879], [1.955884, 4.167273, 20.274329], [-1.940357, 1.644041, 20.27356], [-0.381147, 3.447193, 21.391282], [0.397747, 0.922831, 21.395953], [-2.721782, 2.709247, 22.557822], [2.741803, 5.229374, 22.555566], [-0.378747, 8.476117, 0.584603], [0.399374, 5.94918, 0.5812], [1.970234, 2.687883, 1.739226], [-1.941007, 5.214327, 1.738921], [-0.384089, 7.013113, 2.863943], [-4.28356, 4.496865, 2.896473], [-2.726473, 6.302684, 4.03702], [2.775714, 3.783541, 4.045486], [-0.399552, 5.570577, 5.101145], [0.43731, 8.090748, 5.105886], [-0.402955, 6.332546, 16.762149], [0.410761, 3.80822, 16.763747], [1.940968, 5.597264, 15.512938], [2.745779, 3.074453, 15.510654], [-0.407942, 4.885824, 14.435399], [0.410003, 2.363542, 14.435348], [1.946206, 4.160269, 13.249978], [-1.947362, 1.635594, 13.252692], [-0.388281, 3.452218, 12.124192], [0.388625, 5.97477, 12.134477], [1.955548, 2.699929, 10.964917], [2.728687, 5.235502, 10.972103], [-0.417161, 2.004875, 9.887004], [0.404295, 4.517257, 9.856354], [1.944321, 6.329396, 8.679114], [2.765029, 3.798773, 8.65178], [-0.392529, 5.595256, 7.602198], [0.38295, 3.052745, 7.589554], [1.914107, 4.841782, 6.323557], [-1.908072, 7.38615, 6.355351], [-2.738444, 5.598377, 18.014154], [2.751758, 3.075743, 18.015251], [-0.401484, 4.889447, 19.092292], [0.414928, 7.413342, 19.090202], [-2.727862, 4.168194, 20.274793], [-1.93971, 6.691153, 20.273437], [4.302864, 3.447548, 21.395821], [0.399419, 5.970297, 21.394931], [1.959192, 2.706798, 22.555507], [-1.938455, 5.232725, 22.55401], [-0.380924, 3.419681, 0.586113], [0.40348, 0.903534, 0.587386], [1.956391, 7.742204, 1.740288], [2.744542, 5.215268, 1.742539], [-0.387145, 1.957214, 2.872113], [0.412208, 4.487135, 2.855386], [1.958749, 6.288534, 4.040738], [-1.923541, 3.764756, 4.014765], [-0.390701, 0.527232, 5.273794], [0.402593, 3.061458, 5.105566], [-0.403597, 1.284195, 16.762068], [-4.270341, 3.806831, 16.764779], [-2.741714, 5.597117, 15.511003], [-1.936319, 3.074631, 15.511792], [-0.407484, -0.156253, 14.434601], [0.410702, 7.411017, 14.439951], [-2.732348, 4.164402, 13.250334], [-1.948441, 6.693986, 13.243709], [-0.39402, 8.497507, 12.140946], [0.396221, 0.922537, 12.147811], [-2.739445, 2.705538, 10.972979], [-1.949291, 5.228722, 10.968577], [-0.400929, 7.04476, 9.829943], [-4.304499, 4.522634, 9.830812], [-2.719706, 6.323678, 8.670507], [-1.929957, 3.806792, 8.669767], [-0.480946, 0.630645, 7.715097], [0.43041, 8.129331, 7.611994], [-2.712644, 4.883301, 6.327244], [-1.949409, 2.357567, 6.361556]]}}, {"cell": "(11-22) twin boundary with one P", "site": "interstitial, 8 neighbours at 2.17–2.60 Å and the next at 3.02", "energy_from_the_grain_eV": -0.29, "k_mesh": [5, 5, 2], "energy_eV": -472010.6065361042, "stress_GPa": [[-2.2422, 0.0719, -0.0298], [0.0719, -2.7837, 0.0962], [-0.0298, 0.0962, -4.1158]], "total_site_moment_bohr_magnetons": 0.0, "start_made_by": "relaxation in the learned potential PET-OMat", "start_angstrom": {"symbols": ["Ru", "Ru", "Ru", "Ru", "Ru", "Ru", "Ru", "Ru", "Ru", "Ru", "Ru", "Ru", "Ru", "Ru", "Ru", "Ru", "Ru", "Ru", "Ru", "Ru", "Ru", "Ru", "Ru", "Ru", "Ru", "Ru", "Ru", "Ru", "Ru", "Ru", "Ru", "Ru", "Ru", "Ru", "Ru", "Ru", "Ru", "Ru", "Ru", "Ru", "Ru", "Ru", "Ru", "Ru", "Ru", "Ru", "Ru", "Ru", "Ru", "Ru", "Ru", "Ru", "Ru", "Ru", "Ru", "Ru", "Ru", "Ru", "Ru", "Ru", "Ru", "Ru", "Ru", "Ru", "Ru", "Ru", "Ru", "Ru", "Ru", "Ru", "Ru", "Ru", "Ru", "Ru", "Ru", "Ru", "Ru", "Ru", "Ru", "Ru", "P"], "cell": [[4.682946, 5.046903, 0.0], [-4.682946, 5.046903, 0.0], [0.0, -1.429956, 23.09771]], "positions": [[1.85502, 5.621943, 18.173439], [-1.873083, 3.062482, 18.077391], [-0.379373, -0.140528, 19.160128], [0.454073, 2.353673, 19.164818], [1.967961, 4.156055, 20.356636], [-1.937515, 1.6424, 20.343216], [-0.37545, 3.444585, 21.44906], [0.401497, 0.921021, 21.443798], [-2.718537, 2.698494, 22.608074], [2.746206, 5.223417, 22.610316], [-0.381131, 8.469315, 0.621911], [0.404363, 5.945264, 0.621479], [1.963982, 2.680705, 1.777756], [-1.9381, 5.204884, 1.777118], [-0.383603, 7.008634, 2.886998], [-4.275203, 4.485378, 2.885817], [-2.738083, 6.286796, 4.061881], [2.762274, 3.763422, 4.062576], [-0.390603, 5.578663, 5.125758], [0.415446, 8.102374, 5.126414], [-0.399138, 6.291943, 16.782968], [0.396555, 3.851814, 16.784046], [1.854063, 5.616912, 15.396518], [2.709474, 2.968746, 15.44518], [-0.383943, 4.866049, 14.417553], [0.452976, 2.34303, 14.402849], [1.967781, 4.144989, 13.209611], [-1.941165, 1.630797, 13.222398], [-0.379084, 3.441356, 12.126267], [0.40649, 5.962513, 12.121947], [1.961464, 2.683846, 10.954848], [2.745562, 5.209033, 10.954175], [-0.380656, 1.97346, 9.858146], [0.405189, 4.496934, 9.85774], [1.94375, 6.296265, 8.676999], [2.762231, 3.77176, 8.676556], [-0.389475, 5.58563, 7.61243], [0.414334, 3.061891, 7.612398], [1.944874, 4.848182, 6.369774], [-1.920482, 7.37062, 6.369821], [-2.678586, 5.547086, 18.08644], [2.715448, 2.9749, 18.126359], [-0.38186, 4.875853, 19.151282], [0.396892, 7.441875, 19.169636], [-2.726626, 4.151161, 20.325088], [-1.922284, 6.664457, 20.360139], [4.305112, 3.443609, 21.447216], [0.406169, 5.96615, 21.453413], [1.962471, 2.697372, 22.608927], [-1.939682, 5.217468, 22.605472], [-0.378214, 3.420921, 0.620184], [0.405711, 0.89737, 0.621324], [1.963283, 7.729597, 1.77678], [2.743381, 5.20504, 1.776629], [-0.384059, 1.961894, 2.886263], [0.408462, 4.48485, 2.885822], [1.944865, 6.286865, 4.062201], [-1.920837, 3.763285, 4.062288], [-0.39091, 0.532076, 5.125999], [0.415381, 3.055304, 5.126337], [-0.067184, 1.36157, 16.783944], [-4.101961, 3.668736, 16.783146], [-2.677883, 5.540618, 15.485194], [-1.876429, 3.055358, 15.494335], [-0.381503, -0.151353, 14.409958], [0.394801, 7.432656, 14.399873], [-2.726482, 4.140302, 13.241338], [-1.925803, 6.6531, 13.20682], [-0.380928, 8.487927, 12.12835], [0.402033, 0.917923, 12.131764], [-2.719906, 2.684837, 10.955386], [-1.940629, 5.203224, 10.958621], [-0.383916, 7.021837, 9.856322], [-4.276429, 4.495778, 9.857468], [-2.738624, 6.294317, 8.675775], [-1.919209, 3.77165, 8.675955], [-0.390022, 0.539065, 7.613221], [0.413538, 8.109441, 7.612427], [-2.738222, 4.848358, 6.370199], [-1.920656, 2.323861, 6.370295], [3.283661, 4.681014, 16.781903]]}, "relaxed_by_dft_angstrom": {"symbols": ["Ru", "Ru", "Ru", "Ru", "Ru", "Ru", "Ru", "Ru", "Ru", "Ru", "Ru", "Ru", "Ru", "Ru", "Ru", "Ru", "Ru", "Ru", "Ru", "Ru", "Ru", "Ru", "Ru", "Ru", "Ru", "Ru", "Ru", "Ru", "Ru", "Ru", "Ru", "Ru", "Ru", "Ru", "Ru", "Ru", "Ru", "Ru", "Ru", "Ru", "Ru", "Ru", "Ru", "Ru", "Ru", "Ru", "Ru", "Ru", "Ru", "Ru", "Ru", "Ru", "Ru", "Ru", "Ru", "Ru", "Ru", "Ru", "Ru", "Ru", "Ru", "Ru", "Ru", "Ru", "Ru", "Ru", "Ru", "Ru", "Ru", "Ru", "Ru", "Ru", "Ru", "Ru", "Ru", "Ru", "Ru", "Ru", "Ru", "Ru", "P"], "cell": [[4.682946, 5.046903, 0.0], [-4.682946, 5.046903, 0.0], [0.0, -1.429956, 23.09771]], "positions": [[1.841786, 5.628653, 18.16478], [-1.865169, 3.061452, 18.068987], [-0.373383, -0.137158, 19.167511], [0.453562, 2.346536, 19.178925], [1.968655, 4.163323, 20.355784], [-1.939625, 1.644694, 20.342814], [-0.372738, 3.442954, 21.457025], [0.400775, 0.922589, 21.449665], [-2.72033, 2.701147, 22.611181], [2.745851, 5.228877, 22.613939], [-0.38449, 8.469468, 0.625028], [0.404972, 5.946981, 0.627079], [1.962949, 2.682109, 1.779212], [-1.9394, 5.206869, 1.777575], [-0.383352, 7.01047, 2.888757], [-4.27627, 4.48827, 2.88877], [-2.738063, 6.28863, 4.061078], [2.761789, 3.764935, 4.061822], [-0.392069, 5.578883, 5.12673], [0.415254, 8.102826, 5.128032], [-0.389978, 6.291097, 16.784205], [0.401739, 3.834883, 16.784725], [1.837553, 5.620808, 15.399627], [2.709388, 2.970836, 15.446645], [-0.382622, 4.854577, 14.412058], [0.452912, 2.337812, 14.390848], [1.968134, 4.150263, 13.208957], [-1.942918, 1.632564, 13.220979], [-0.377292, 3.438314, 12.117177], [0.404534, 5.9618, 12.11486], [1.955891, 2.684768, 10.955749], [2.742785, 5.214603, 10.949932], [-0.384462, 1.971736, 9.854899], [0.404291, 4.498685, 9.851497], [1.943665, 6.295814, 8.676709], [2.761067, 3.769027, 8.678526], [-0.39161, 5.584549, 7.610589], [0.414366, 3.058541, 7.611579], [1.944476, 4.850799, 6.368729], [-1.923083, 7.373784, 6.370449], [-2.675171, 5.547286, 18.09283], [2.713702, 2.977501, 18.123103], [-0.377184, 4.864953, 19.15803], [0.3901, 7.442336, 19.183576], [-2.726405, 4.148178, 20.319411], [-1.92013, 6.669758, 20.357781], [4.305875, 3.444333, 21.451211], [0.404514, 5.966063, 21.45947], [1.957832, 2.698991, 22.607531], [-1.939199, 5.217136, 22.602291], [-0.380038, 3.419798, 0.623367], [0.40586, 0.895633, 0.623596], [1.964069, 7.731041, 1.777229], [2.742274, 5.204085, 1.775649], [-0.384797, 1.963869, 2.887828], [0.407487, 4.485368, 2.886369], [1.944012, 6.289187, 4.062389], [-1.921696, 3.765689, 4.062038], [-0.392526, 0.532847, 5.127187], [0.415248, 3.057178, 5.128212], [-0.023148, 1.347365, 16.787018], [-4.099557, 3.639851, 16.786692], [-2.676726, 5.539416, 15.478837], [-1.869443, 3.052088, 15.501523], [-0.376431, -0.145706, 14.403893], [0.38787, 7.434505, 14.386656], [-2.727635, 4.137174, 13.246491], [-1.9256, 6.657212, 13.208396], [-0.382547, 8.486216, 12.123511], [0.400701, 0.918245, 12.124195], [-2.722336, 2.687216, 10.952601], [-1.941188, 5.202765, 10.961446], [-0.387255, 7.020585, 9.854377], [-4.277076, 4.493894, 9.855261], [-2.740782, 6.294578, 8.675077], [-1.922531, 3.772739, 8.675699], [-0.393438, 0.537019, 7.61095], [0.411808, 8.108896, 7.610858], [-2.73857, 4.85083, 6.371171], [-1.92247, 2.327838, 6.368751], [3.296292, 4.700371, 16.780966]]}}, {"cell": "clean Σ7(0001) twist boundary", "k_mesh": [5, 5, 1], "energy_eV": -494812.4085025816, "stress_GPa": [[0.6578, 0.0154, 0.0758], [0.0154, 0.58, 0.4806], [0.0758, 0.4806, -0.583]], "total_site_moment_bohr_magnetons": 0.0, "start_made_by": "relaxation in the learned potential PET-OMat", "start_angstrom": {"symbols": ["Ru", "Ru", "Ru", "Ru", "Ru", "Ru", "Ru", "Ru", "Ru", "Ru", "Ru", "Ru", "Ru", "Ru", "Ru", "Ru", "Ru", "Ru", "Ru", "Ru", "Ru", "Ru", "Ru", "Ru", "Ru", "Ru", "Ru", "Ru", "Ru", "Ru", "Ru", "Ru", "Ru", "Ru", "Ru", "Ru", "Ru", "Ru", "Ru", "Ru", "Ru", "Ru", "Ru", "Ru", "Ru", "Ru", "Ru", "Ru", "Ru", "Ru", "Ru", "Ru", "Ru", "Ru", "Ru", "Ru", "Ru", "Ru", "Ru", "Ru", "Ru", "Ru", "Ru", "Ru", "Ru", "Ru", "Ru", "Ru", "Ru", "Ru", "Ru", "Ru", "Ru", "Ru", "Ru", "Ru", "Ru", "Ru", "Ru", "Ru", "Ru", "Ru", "Ru", "Ru"], "cell": [[6.75925, 2.341473, 0.0], [1.35185, 7.024419, 0.0], [0.225308, 2.809767, 25.827049]], "positions": [[0.902868, 3.211576, 22.634739], [6.273424, 4.771866, 20.570507], [2.272997, 5.568204, 22.641307], [0.995891, 4.755861, 20.528429], [3.634771, 7.895809, 22.659712], [2.262351, 7.191777, 20.583], [4.953037, 10.230827, 22.644286], [3.587868, 9.466134, 20.482817], [4.951775, 5.563034, 22.679891], [3.578474, 4.743721, 20.551294], [6.321469, 7.865378, 22.657082], [4.992962, 7.099325, 20.512741], [7.659033, 10.244788, 22.645814], [6.302421, 9.418321, 20.603267], [0.686711, 0.401295, 1.081702], [7.665914, 11.79725, 24.779835], [2.037118, 2.747386, 1.080806], [0.915997, 4.772589, 24.774962], [3.38613, 5.085299, 1.077103], [2.259016, 7.119687, 24.779676], [4.741876, 7.427949, 1.081066], [3.609691, 9.457248, 24.762253], [4.742724, 2.742212, 1.099537], [3.611227, 4.769961, 24.778631], [6.094287, 5.078427, 1.082655], [4.96678, 7.113478, 24.78574], [7.437415, 7.425723, 1.085965], [6.316775, 9.451075, 24.780367], [2.073836, 7.429092, 5.292091], [7.447708, 8.988986, 3.225661], [2.058842, 2.777042, 5.256673], [0.695641, 1.953935, 3.215358], [3.355308, 5.101786, 5.345286], [2.030174, 4.332796, 3.208727], [4.771797, 7.448068, 5.310386], [3.399852, 6.637977, 3.18046], [4.764372, 2.740607, 5.386003], [3.401707, 1.964692, 3.215275], [6.095573, 5.000514, 5.281654], [4.718445, 4.304192, 3.206577], [7.356886, 7.44464, 5.325313], [6.078654, 6.628881, 3.219114], [1.527866, 5.028132, 16.110754], [6.664718, 7.181141, 18.223745], [4.035603, 4.066397, 16.116173], [2.498455, 3.848061, 18.25843], [7.931295, 10.066205, 16.132493], [6.378504, 9.893301, 18.171444], [3.668701, 6.715937, 16.137154], [2.118374, 6.446765, 18.192878], [6.184978, 5.710265, 16.138042], [4.672639, 5.524188, 18.300774], [3.288831, 9.412189, 16.096887], [0.430285, 2.116533, 18.216664], [5.777623, 8.407314, 16.131516], [4.251338, 8.155354, 18.227038], [1.547048, 5.052375, 11.862162], [6.749485, 7.171768, 13.999498], [4.0543, 4.053639, 11.860983], [2.508498, 3.827598, 13.985798], [7.913766, 10.072383, 11.869683], [6.371462, 9.851587, 13.999765], [3.662779, 6.722991, 11.852136], [2.12053, 6.497933, 13.99763], [6.176185, 5.726581, 11.863688], [4.634583, 5.501326, 14.008517], [1.924368, 2.37216, 11.861516], [0.383234, 2.151433, 13.992624], [5.788143, 8.395804, 11.874574], [4.242523, 8.169536, 14.001038], [1.635983, 5.043784, 7.643166], [6.769664, 7.19568, 9.746989], [4.04586, 4.058929, 7.639888], [2.518893, 3.815795, 9.731402], [7.87046, 10.105978, 7.635613], [5.010824, 2.811502, 9.765272], [3.630803, 6.701983, 7.554616], [2.112703, 6.516207, 9.725546], [6.170389, 5.782035, 7.66414], [4.627182, 5.50647, 9.725727], [1.912656, 2.330351, 7.690208], [0.361871, 2.15711, 9.729363], [5.796156, 8.373907, 7.608014], [4.259148, 8.157594, 9.742872]]}, "relaxed_by_dft_angstrom": {"symbols": ["Ru", "Ru", "Ru", "Ru", "Ru", "Ru", "Ru", "Ru", "Ru", "Ru", "Ru", "Ru", "Ru", "Ru", "Ru", "Ru", "Ru", "Ru", "Ru", "Ru", "Ru", "Ru", "Ru", "Ru", "Ru", "Ru", "Ru", "Ru", "Ru", "Ru", "Ru", "Ru", "Ru", "Ru", "Ru", "Ru", "Ru", "Ru", "Ru", "Ru", "Ru", "Ru", "Ru", "Ru", "Ru", "Ru", "Ru", "Ru", "Ru", "Ru", "Ru", "Ru", "Ru", "Ru", "Ru", "Ru", "Ru", "Ru", "Ru", "Ru", "Ru", "Ru", "Ru", "Ru", "Ru", "Ru", "Ru", "Ru", "Ru", "Ru", "Ru", "Ru", "Ru", "Ru", "Ru", "Ru", "Ru", "Ru", "Ru", "Ru", "Ru", "Ru", "Ru", "Ru"], "cell": [[6.75925, 2.341473, 0.0], [1.35185, 7.024419, 0.0], [0.225308, 2.809767, 25.827049]], "positions": [[0.908792, 3.205476, 22.630252], [6.289533, 4.764894, 20.567296], [2.272858, 5.557547, 22.635755], [0.986373, 4.737231, 20.539075], [3.629604, 7.889319, 22.662644], [2.272736, 7.161603, 20.574546], [4.957556, 10.221301, 22.638516], [3.597254, 9.46409, 20.501941], [4.958827, 5.553173, 22.67764], [3.583399, 4.739599, 20.54551], [6.322589, 7.866634, 22.65319], [4.987436, 7.086538, 20.51908], [7.662405, 10.235023, 22.640287], [6.300674, 9.409823, 20.586335], [0.688528, 0.401273, 1.095444], [7.66629, 11.79822, 24.766783], [2.039298, 2.750667, 1.087625], [0.918363, 4.769259, 24.771678], [3.388663, 5.08893, 1.098839], [2.262864, 7.117142, 24.771539], [4.740085, 7.43395, 1.097937], [3.609862, 9.453592, 24.751876], [4.745325, 2.746498, 1.110454], [3.615456, 4.765013, 24.762643], [6.093595, 5.081548, 1.091955], [4.967098, 7.110065, 24.763826], [7.437149, 7.429977, 1.088748], [6.317033, 9.448626, 24.774463], [2.062757, 7.436791, 5.297872], [7.445714, 8.995305, 3.231039], [2.064392, 2.788939, 5.275507], [0.695929, 1.963811, 3.220875], [3.366294, 5.114991, 5.339251], [2.032436, 4.332841, 3.21257], [4.76922, 7.453279, 5.315918], [3.395908, 6.647746, 3.182224], [4.759841, 2.743291, 5.36512], [3.399234, 1.97564, 3.221279], [6.088373, 5.031912, 5.288662], [4.727035, 4.310366, 3.203161], [7.369325, 7.462649, 5.316503], [6.082201, 6.64078, 3.224191], [1.530126, 5.043136, 16.115482], [6.673588, 7.184978, 18.225622], [4.039669, 4.070057, 16.118487], [2.489797, 3.851593, 18.252466], [7.925754, 10.073951, 16.134712], [6.375124, 9.906801, 18.189666], [3.66809, 6.725406, 16.140739], [2.125283, 6.468551, 18.201953], [6.18271, 5.722132, 16.143165], [4.661313, 5.544233, 18.273199], [3.285354, 9.416169, 16.100107], [0.416734, 2.141605, 18.21412], [5.780229, 8.416187, 16.133762], [4.257736, 8.169572, 18.232619], [1.549224, 5.049625, 11.85374], [6.744457, 7.173854, 14.006943], [4.054473, 4.050647, 11.844917], [2.507241, 3.82872, 14.003605], [7.910844, 10.067573, 11.860994], [6.368734, 9.854477, 14.011397], [3.661501, 6.720672, 11.840802], [2.120823, 6.497823, 14.005657], [6.172593, 5.725614, 11.855891], [4.633011, 5.502563, 14.019895], [1.923936, 2.368489, 11.849815], [0.383732, 2.155296, 13.99988], [5.786143, 8.393932, 11.855855], [4.23963, 8.171379, 14.016644], [1.622238, 5.03875, 7.640122], [6.764555, 7.179211, 9.741753], [4.036976, 4.044691, 7.632622], [2.513121, 3.805672, 9.728886], [7.878681, 10.081303, 7.640669], [5.010843, 2.807336, 9.762901], [3.637635, 6.68282, 7.584277], [2.112224, 6.502581, 9.719521], [6.159208, 5.759993, 7.656279], [4.624528, 5.495915, 9.721134], [1.912095, 2.314523, 7.671173], [0.364678, 2.149043, 9.725783], [5.803502, 8.370088, 7.613211], [4.252063, 8.153317, 9.739669]]}}, {"cell": "Σ7(0001) twist boundary with one P", "site": "in place of one Ru, with the grains slid, 10 neighbours at 2.29–2.99 Å and the next at 3.27", "energy_from_the_grain_eV": -1.239, "k_mesh": [5, 5, 1], "energy_eV": -489681.7451903095, "stress_GPa": [[0.7885, -0.0381, 0.0055], [-0.0381, 0.8409, 0.2868], [0.0055, 0.2868, 0.2864]], "total_site_moment_bohr_magnetons": 0.0, "start_made_by": "relaxation in the learned potential PET-OMat", "start_angstrom": {"symbols": ["Ru", "Ru", "Ru", "Ru", "Ru", "Ru", "Ru", "Ru", "Ru", "Ru", "Ru", "Ru", "Ru", "Ru", "Ru", "Ru", "Ru", "Ru", "Ru", "Ru", "Ru", "Ru", "Ru", "Ru", "Ru", "Ru", "Ru", "Ru", "Ru", "Ru", "Ru", "Ru", "Ru", "Ru", "Ru", "Ru", "Ru", "Ru", "Ru", "Ru", "Ru", "Ru", "Ru", "Ru", "Ru", "Ru", "Ru", "Ru", "Ru", "Ru", "Ru", "P", "Ru", "Ru", "Ru", "Ru", "Ru", "Ru", "Ru", "Ru", "Ru", "Ru", "Ru", "Ru", "Ru", "Ru", "Ru", "Ru", "Ru", "Ru", "Ru", "Ru", "Ru", "Ru", "Ru", "Ru", "Ru", "Ru", "Ru", "Ru", "Ru", "Ru", "Ru", "Ru"], "cell": [[6.75925, 2.341473, 0.0], [1.35185, 7.024419, 0.0], [0.225308, 2.809767, 25.827049]], "positions": [[1.287056, 3.42393, 22.653113], [6.664826, 5.068547, 20.580574], [2.632756, 5.749882, 22.619816], [1.202604, 4.947764, 20.511753], [3.950175, 8.0898, 22.702865], [2.601062, 7.328446, 20.541513], [5.321615, 10.457333, 22.62109], [3.993807, 9.630938, 20.601439], [5.285454, 5.751287, 22.643165], [3.876648, 4.904337, 20.121745], [6.671175, 8.101989, 22.651818], [5.295763, 7.308199, 20.598462], [8.036561, 10.463523, 22.660283], [6.733485, 9.641025, 20.59552], [1.041577, 0.619735, 1.084725], [8.016013, 12.02328, 24.765859], [2.39625, 2.965729, 1.100169], [1.273544, 4.990784, 24.756773], [3.748557, 5.299482, 1.115522], [2.613444, 7.319986, 24.777252], [5.093349, 7.644569, 1.101781], [3.97543, 9.66888, 24.769696], [5.090065, 2.961932, 1.105914], [3.966775, 4.979227, 24.760636], [6.451277, 5.303276, 1.096086], [5.321262, 7.319545, 24.763211], [7.794663, 7.649662, 1.083433], [6.669622, 9.671623, 24.774872], [2.370904, 7.65772, 5.369324], [7.798679, 9.235461, 3.204592], [2.439611, 3.019935, 5.350846], [1.058677, 2.173813, 3.197899], [3.776172, 5.273045, 5.344483], [2.396835, 4.532134, 3.232701], [5.071522, 7.58747, 5.293181], [3.716887, 6.866607, 3.197375], [5.024315, 2.968641, 5.336163], [3.731902, 2.178085, 3.239915], [6.491753, 5.323332, 5.290654], [5.11235, 4.520887, 3.229533], [7.792893, 7.701637, 5.260962], [6.450147, 6.868701, 3.229677], [1.195645, 4.855865, 16.122643], [6.424056, 6.96428, 18.278312], [3.691827, 3.846706, 16.159135], [2.115043, 3.609943, 18.262941], [7.543978, 9.841731, 16.169942], [5.966585, 9.633706, 18.265005], [3.295504, 6.53585, 16.132815], [1.7594, 6.307596, 18.303229], [5.860619, 5.50965, 16.145257], [4.376942, 5.551926, 17.963502], [2.93604, 9.190961, 16.146182], [0.120576, 1.867546, 18.253156], [5.446964, 8.178978, 16.148394], [3.896767, 8.020467, 18.331106], [1.19471, 4.826678, 11.87292], [6.403899, 6.956515, 14.013958], [3.703077, 3.829543, 11.879904], [2.155722, 3.607813, 14.031075], [7.565188, 9.846108, 11.870952], [6.014569, 9.632035, 14.029686], [3.316421, 6.508861, 11.863629], [1.764445, 6.286276, 14.013144], [5.819349, 5.504117, 11.877875], [4.283388, 5.282892, 14.043093], [1.572839, 2.150969, 11.85996], [0.036089, 1.927881, 14.017565], [5.439867, 8.178759, 11.863843], [3.895175, 7.963188, 14.032605], [1.18707, 4.782723, 7.694836], [6.396481, 6.939192, 9.739053], [3.693202, 3.805057, 7.596611], [2.170033, 3.578557, 9.765623], [7.638717, 9.814837, 7.640909], [4.674046, 2.624516, 9.772504], [3.314744, 6.533191, 7.64815], [1.780262, 6.263644, 9.733244], [5.762531, 5.513128, 7.671618], [4.258961, 5.259969, 9.768586], [1.528984, 2.098916, 7.58747], [0.02216, 1.931097, 9.731797], [5.481217, 8.215239, 7.690925], [3.890629, 7.962227, 9.732385]]}, "relaxed_by_dft_angstrom": {"symbols": ["Ru", "Ru", "Ru", "Ru", "Ru", "Ru", "Ru", "Ru", "Ru", "Ru", "Ru", "Ru", "Ru", "Ru", "Ru", "Ru", "Ru", "Ru", "Ru", "Ru", "Ru", "Ru", "Ru", "Ru", "Ru", "Ru", "Ru", "Ru", "Ru", "Ru", "Ru", "Ru", "Ru", "Ru", "Ru", "Ru", "Ru", "Ru", "Ru", "Ru", "Ru", "Ru", "Ru", "Ru", "Ru", "Ru", "Ru", "Ru", "Ru", "Ru", "Ru", "P", "Ru", "Ru", "Ru", "Ru", "Ru", "Ru", "Ru", "Ru", "Ru", "Ru", "Ru", "Ru", "Ru", "Ru", "Ru", "Ru", "Ru", "Ru", "Ru", "Ru", "Ru", "Ru", "Ru", "Ru", "Ru", "Ru", "Ru", "Ru", "Ru", "Ru", "Ru", "Ru"], "cell": [[6.75925, 2.341473, 0.0], [1.35185, 7.024419, 0.0], [0.225308, 2.809767, 25.827049]], "positions": [[1.282042, 3.429473, 22.649495], [6.672367, 5.061211, 20.577363], [2.630829, 5.759172, 22.625264], [1.200316, 4.964209, 20.512092], [3.959881, 8.10103, 22.69661], [2.594742, 7.359363, 20.552204], [5.326086, 10.465753, 22.614698], [3.99316, 9.622554, 20.562957], [5.284311, 5.756112, 22.636747], [3.895327, 4.922441, 20.182125], [6.67782, 8.103117, 22.643193], [5.314672, 7.321871, 20.601059], [8.03669, 10.464309, 22.656375], [6.741205, 9.636306, 20.598656], [1.040378, 0.626074, 1.085706], [8.018977, 12.026203, 24.765685], [2.394858, 2.970287, 1.107105], [1.27447, 4.995887, 24.748236], [3.749462, 5.302778, 1.10067], [2.615737, 7.320636, 24.774094], [5.093461, 7.645723, 1.090414], [3.980573, 9.675398, 24.763147], [5.089158, 2.96175, 1.100995], [3.966452, 4.986406, 24.765996], [6.455195, 5.303258, 1.092468], [5.323255, 7.323331, 24.768151], [7.800792, 7.651964, 1.078308], [6.669702, 9.679049, 24.780698], [2.383591, 7.660392, 5.352682], [7.801131, 9.228641, 3.201802], [2.432864, 3.008862, 5.334779], [1.052936, 2.176326, 3.195359], [3.761195, 5.266807, 5.349751], [2.395589, 4.540428, 3.233821], [5.073382, 7.612494, 5.291712], [3.728007, 6.865624, 3.195198], [5.033158, 2.987094, 5.344923], [3.734856, 2.179659, 3.231101], [6.484822, 5.302372, 5.288081], [5.102939, 4.521178, 3.234573], [7.789273, 7.687445, 5.283535], [6.448019, 6.86734, 3.227208], [1.186916, 4.839698, 16.120397], [6.418413, 6.964807, 18.278484], [3.687407, 3.848788, 16.159954], [2.132003, 3.604766, 18.264504], [7.555157, 9.834057, 16.163061], [5.978539, 9.606856, 18.253557], [3.296194, 6.523745, 16.128848], [1.739019, 6.287515, 18.297781], [5.84717, 5.493458, 16.163094], [4.356635, 5.554251, 18.02526], [2.934888, 9.18704, 16.142802], [0.135514, 1.853009, 18.258033], [5.442696, 8.168, 16.147405], [3.888271, 8.020491, 18.304799], [1.19264, 4.825092, 11.876636], [6.406487, 6.947312, 14.015654], [3.698993, 3.824813, 11.879983], [2.150279, 3.609402, 14.031927], [7.564979, 9.8421, 11.876025], [6.012778, 9.627178, 14.030389], [3.312483, 6.506631, 11.862489], [1.759279, 6.281063, 14.0149], [5.818959, 5.498263, 11.878534], [4.283548, 5.277688, 14.040651], [1.569566, 2.150339, 11.862894], [0.033038, 1.918351, 14.014817], [5.438986, 8.178035, 11.879996], [3.896606, 7.96103, 14.023485], [1.197674, 4.782879, 7.681558], [6.40114, 6.947646, 9.742602], [3.701313, 3.81168, 7.607304], [2.16842, 3.587179, 9.765603], [7.625565, 9.838712, 7.633896], [4.669298, 2.614224, 9.768832], [3.296544, 6.540741, 7.621762], [1.775777, 6.267942, 9.731219], [5.782167, 5.512378, 7.672718], [4.264072, 5.265386, 9.778982], [1.538875, 2.103447, 7.623565], [0.018384, 1.92885, 9.730053], [5.457357, 8.199955, 7.678266], [3.893476, 7.956187, 9.73417]]}}, {"cell": "Σ7(0001) twist boundary with one P", "site": "in place of one Ru, 0.3 Å from site 8, 10 neighbours at 2.30–2.95 Å and the next at 3.31", "energy_from_the_grain_eV": -1.223, "k_mesh": [5, 5, 1], "energy_eV": -489681.72864192014, "stress_GPa": [[0.8774, 0.0791, -0.1991], [0.0791, 0.7851, 0.3653], [-0.1991, 0.3653, 0.3297]], "total_site_moment_bohr_magnetons": 0.0, "start_made_by": "relaxation in the learned potential PET-OMat", "start_angstrom": {"symbols": ["Ru", "Ru", "Ru", "Ru", "Ru", "Ru", "Ru", "Ru", "Ru", "Ru", "Ru", "Ru", "Ru", "Ru", "Ru", "Ru", "Ru", "Ru", "Ru", "Ru", "Ru", "Ru", "Ru", "Ru", "Ru", "Ru", "Ru", "Ru", "Ru", "Ru", "Ru", "Ru", "Ru", "Ru", "Ru", "Ru", "Ru", "Ru", "P", "Ru", "Ru", "Ru", "Ru", "Ru", "Ru", "Ru", "Ru", "Ru", "Ru", "Ru", "Ru", "Ru", "Ru", "Ru", "Ru", "Ru", "Ru", "Ru", "Ru", "Ru", "Ru", "Ru", "Ru", "Ru", "Ru", "Ru", "Ru", "Ru", "Ru", "Ru", "Ru", "Ru", "Ru", "Ru", "Ru", "Ru", "Ru", "Ru", "Ru", "Ru", "Ru", "Ru", "Ru", "Ru"], "cell": [[6.75925, 2.341473, 0.0], [1.35185, 7.024419, 0.0], [0.225308, 2.809767, 25.827049]], "positions": [[1.075575, 3.336785, 22.647395], [6.463773, 4.943115, 20.57394], [2.419053, 5.685268, 22.650544], [1.105582, 4.875081, 20.49307], [3.780097, 8.004399, 22.694478], [2.444214, 7.26732, 20.544231], [5.126461, 10.337296, 22.654223], [3.787219, 9.57581, 20.586402], [5.108419, 5.676207, 22.670501], [3.709897, 4.83063, 20.566182], [6.482118, 7.999554, 22.664956], [5.146177, 7.200466, 20.545208], [7.847587, 10.368421, 22.651696], [6.510509, 9.5487, 20.604037], [0.84583, 0.526334, 1.106134], [7.824148, 11.927903, 24.779228], [2.201786, 2.881574, 1.103534], [1.074598, 4.897123, 24.780375], [3.540535, 5.216329, 1.11813], [2.420629, 7.240726, 24.793458], [4.895649, 7.557145, 1.112338], [3.772043, 9.578428, 24.779916], [4.901191, 2.868037, 1.115254], [3.772655, 4.889535, 24.776588], [6.254339, 5.212785, 1.124142], [5.129382, 7.236396, 24.781153], [7.596851, 7.558713, 1.102573], [6.481364, 9.57648, 24.793196], [2.179867, 7.552776, 5.370516], [7.603102, 9.127932, 3.236559], [2.324521, 2.931317, 5.360373], [0.876344, 2.090419, 3.226909], [3.536639, 5.229829, 5.374464], [2.186452, 4.452985, 3.257623], [4.85552, 7.573875, 5.358757], [3.537054, 6.7768, 3.206194], [4.861151, 2.828854, 5.393341], [3.548401, 2.092361, 3.234821], [6.254261, 4.976066, 5.084219], [4.880848, 4.426585, 3.215578], [7.568958, 7.594988, 5.320574], [6.232658, 6.777889, 3.24826], [1.380671, 4.934669, 16.105979], [6.564317, 7.050517, 18.236803], [3.888802, 3.957424, 16.134298], [2.353439, 3.755379, 18.257054], [7.754427, 9.943555, 16.136464], [6.175666, 9.747773, 18.193205], [3.508903, 6.614269, 16.148534], [1.949821, 6.384798, 18.22423], [6.04073, 5.606851, 16.140729], [4.518838, 5.458468, 18.219412], [3.135764, 9.299238, 16.130309], [0.262465, 1.983927, 18.20839], [5.623926, 8.277104, 16.135138], [4.068833, 8.062423, 18.311498], [1.38913, 4.926382, 11.854342], [6.593291, 7.051542, 14.005803], [3.897909, 3.935329, 11.855977], [2.353737, 3.706679, 14.007811], [7.765294, 9.94804, 11.863686], [6.210261, 9.732679, 14.010694], [3.518711, 6.595706, 11.839144], [1.970623, 6.379036, 14.010816], [6.018592, 5.604867, 11.855333], [4.481525, 5.383369, 14.019628], [1.768218, 2.243865, 11.85388], [0.232048, 2.032449, 14.007591], [5.640251, 8.26908, 11.851619], [4.086527, 8.052318, 14.025154], [1.44391, 4.919819, 7.700035], [6.592228, 7.018747, 9.709964], [3.861979, 3.890489, 7.62802], [2.354585, 3.66891, 9.751069], [7.767725, 9.933614, 7.683597], [4.86368, 2.714635, 9.784667], [3.489429, 6.623404, 7.617008], [1.975569, 6.375452, 9.737471], [5.957524, 5.682114, 7.203999], [4.497874, 5.366485, 9.709463], [1.725263, 2.165585, 7.646239], [0.201682, 2.04577, 9.72725], [5.681099, 8.299028, 7.678602], [4.102507, 8.040206, 9.740072]]}, "relaxed_by_dft_angstrom": {"symbols": ["Ru", "Ru", "Ru", "Ru", "Ru", "Ru", "Ru", "Ru", "Ru", "Ru", "Ru", "Ru", "Ru", "Ru", "Ru", "Ru", "Ru", "Ru", "Ru", "Ru", "Ru", "Ru", "Ru", "Ru", "Ru", "Ru", "Ru", "Ru", "Ru", "Ru", "Ru", "Ru", "Ru", "Ru", "Ru", "Ru", "Ru", "Ru", "P", "Ru", "Ru", "Ru", "Ru", "Ru", "Ru", "Ru", "Ru", "Ru", "Ru", "Ru", "Ru", "Ru", "Ru", "Ru", "Ru", "Ru", "Ru", "Ru", "Ru", "Ru", "Ru", "Ru", "Ru", "Ru", "Ru", "Ru", "Ru", "Ru", "Ru", "Ru", "Ru", "Ru", "Ru", "Ru", "Ru", "Ru", "Ru", "Ru", "Ru", "Ru", "Ru", "Ru", "Ru", "Ru"], "cell": [[6.75925, 2.341473, 0.0], [1.35185, 7.024419, 0.0], [0.225308, 2.809767, 25.827049]], "positions": [[1.070882, 3.332327, 22.64479], [6.457357, 4.93221, 20.577958], [2.419895, 5.681109, 22.652779], [1.113689, 4.868638, 20.510718], [3.781618, 8.004917, 22.692156], [2.44154, 7.265137, 20.558288], [5.125551, 10.336993, 22.654126], [3.775449, 9.572031, 20.558518], [5.107862, 5.674593, 22.672252], [3.711865, 4.841172, 20.574885], [6.480094, 7.995685, 22.671445], [5.139188, 7.199325, 20.536437], [7.840508, 10.366113, 22.652738], [6.514777, 9.541412, 20.598712], [0.846365, 0.525244, 1.108454], [7.824193, 11.923357, 24.791357], [2.197983, 2.87826, 1.102095], [1.072909, 4.891187, 24.775979], [3.535621, 5.212238, 1.108409], [2.419604, 7.23605, 24.794722], [4.892263, 7.547025, 1.108469], [3.768966, 9.573775, 24.780507], [4.89836, 2.856652, 1.110601], [3.76898, 4.886084, 24.782403], [6.253297, 5.205547, 1.123224], [5.127049, 7.234004, 24.781644], [7.597487, 7.548801, 1.106759], [6.482761, 9.573381, 24.79463], [2.196809, 7.551043, 5.36512], [7.604564, 9.123649, 3.232227], [2.318543, 2.920832, 5.343222], [0.867768, 2.088248, 3.234489], [3.525568, 5.227861, 5.391377], [2.193547, 4.452851, 3.250603], [4.867703, 7.585485, 5.346508], [3.538983, 6.769981, 3.203794], [4.861989, 2.825171, 5.396212], [3.548525, 2.083455, 3.231192], [6.229746, 4.976067, 5.089635], [4.872701, 4.419702, 3.214343], [7.57561, 7.594751, 5.338106], [6.231583, 6.759224, 3.258238], [1.37939, 4.929727, 16.10461], [6.560619, 7.05033, 18.239663], [3.887205, 3.955277, 16.130605], [2.353731, 3.757645, 18.258912], [7.754284, 9.948744, 16.137718], [6.174363, 9.745769, 18.196313], [3.510083, 6.612103, 16.14732], [1.948483, 6.378949, 18.211784], [6.036728, 5.603335, 16.136532], [4.517446, 5.451452, 18.24553], [3.137036, 9.301652, 16.127895], [0.273238, 1.988298, 18.216006], [5.623658, 8.282453, 16.138164], [4.067421, 8.047844, 18.276819], [1.384132, 4.930398, 11.854533], [6.597047, 7.054983, 14.010586], [3.898966, 3.941203, 11.864713], [2.354662, 3.710952, 13.998739], [7.768946, 9.958045, 11.861903], [6.211778, 9.733286, 14.001854], [3.519365, 6.599754, 11.83834], [1.970116, 6.381416, 14.012198], [6.019655, 5.608194, 11.85393], [4.483756, 5.388646, 14.020076], [1.766986, 2.249129, 11.851178], [0.234191, 2.035504, 14.007134], [5.643036, 8.272085, 11.855682], [4.084261, 8.055531, 14.013785], [1.46492, 4.930809, 7.689678], [6.60467, 7.033045, 9.706235], [3.863807, 3.893916, 7.632829], [2.362357, 3.685206, 9.748465], [7.768356, 9.948162, 7.684833], [4.861494, 2.716688, 9.780626], [3.464519, 6.649176, 7.604901], [1.976373, 6.385246, 9.732155], [5.980044, 5.677854, 7.261888], [4.493389, 5.375411, 9.713424], [1.745352, 2.177376, 7.660737], [0.199461, 2.055756, 9.718887], [5.680593, 8.304486, 7.662013], [4.105561, 8.043808, 9.732736]]}}, {"cell": "Σ7(0001) twist boundary with one P", "site": "in place of one Ru, 0.3 Å from site 10, 10 neighbours at 2.29–2.97 Å and the next at 3.30", "energy_from_the_grain_eV": -1.199, "k_mesh": [5, 5, 1], "energy_eV": -489681.70355825825, "stress_GPa": [[0.841, -0.019, -0.3083], [-0.019, 0.7557, 0.4321], [-0.3083, 0.4321, 0.3909]], "total_site_moment_bohr_magnetons": 0.0, "start_made_by": "relaxation in the learned potential PET-OMat", "start_angstrom": {"symbols": ["Ru", "Ru", "Ru", "Ru", "Ru", "Ru", "Ru", "Ru", "Ru", "Ru", "Ru", "Ru", "Ru", "Ru", "Ru", "Ru", "Ru", "Ru", "Ru", "Ru", "Ru", "Ru", "Ru", "Ru", "Ru", "Ru", "Ru", "Ru", "Ru", "Ru", "Ru", "Ru", "Ru", "Ru", "Ru", "Ru", "Ru", "Ru", "Ru", "Ru", "Ru", "Ru", "Ru", "Ru", "Ru", "Ru", "Ru", "Ru", "Ru", "Ru", "Ru", "Ru", "Ru", "P", "Ru", "Ru", "Ru", "Ru", "Ru", "Ru", "Ru", "Ru", "Ru", "Ru", "Ru", "Ru", "Ru", "Ru", "Ru", "Ru", "Ru", "Ru", "Ru", "Ru", "Ru", "Ru", "Ru", "Ru", "Ru", "Ru", "Ru", "Ru", "Ru", "Ru"], "cell": [[6.75925, 2.341473, 0.0], [1.35185, 7.024419, 0.0], [0.225308, 2.809767, 25.827049]], "positions": [[1.193559, 3.251065, 22.617352], [6.589523, 4.925605, 20.137219], [2.556476, 5.60732, 22.646688], [1.22016, 4.850009, 20.511439], [3.908078, 7.955344, 22.702027], [2.582317, 7.174102, 20.584113], [5.282233, 10.26297, 22.654118], [3.947664, 9.519072, 20.577343], [5.280067, 5.596393, 22.63139], [3.858105, 4.772377, 20.594569], [6.611373, 7.926645, 22.659902], [5.227284, 7.157133, 20.571039], [7.984488, 10.322081, 22.636466], [6.691944, 9.467467, 20.584217], [0.979683, 0.461691, 1.094814], [7.962645, 11.861004, 24.761586], [2.339395, 2.806635, 1.094934], [1.213312, 4.81931, 24.759498], [3.689258, 5.146959, 1.109993], [2.557299, 7.171117, 24.777659], [5.037185, 7.487138, 1.09447], [3.907121, 9.517454, 24.766922], [5.035864, 2.803353, 1.111083], [3.918603, 4.823756, 24.759979], [6.393289, 5.140004, 1.0943], [5.262424, 7.158931, 24.764341], [7.735774, 7.489681, 1.088085], [6.625221, 9.508712, 24.776285], [2.295551, 7.517601, 5.346975], [7.733512, 9.072841, 3.21976], [2.406478, 2.876157, 5.327394], [1.004305, 2.024592, 3.214318], [3.690522, 5.157608, 5.30612], [2.339237, 4.376377, 3.223772], [5.021346, 7.430982, 5.334631], [3.669087, 6.722729, 3.191052], [4.985886, 2.807974, 5.37864], [3.683561, 2.013899, 3.230811], [6.410148, 5.120933, 5.310512], [5.044769, 4.363775, 3.22606], [7.71754, 7.523109, 5.250493], [6.375278, 6.698508, 3.229103], [1.244742, 5.002897, 16.121596], [6.466542, 7.133258, 18.279467], [3.753289, 4.023852, 16.161542], [2.229246, 3.812547, 18.284765], [7.591937, 10.000456, 16.155148], [5.952721, 9.765961, 18.26478], [3.355348, 6.681451, 16.149851], [1.824433, 6.44026, 18.272963], [5.894044, 5.683997, 16.160466], [4.332923, 5.519136, 18.225832], [3.005581, 9.365951, 16.127588], [0.265315, 1.917272, 18.007955], [5.490666, 8.340925, 16.148031], [3.983766, 8.114818, 18.323007], [1.248359, 4.993753, 11.87256], [6.450961, 7.120042, 14.017824], [3.755811, 3.994405, 11.874882], [2.21391, 3.779568, 14.022083], [7.619203, 10.013738, 11.878269], [6.06171, 9.799423, 14.026244], [3.370051, 6.671895, 11.857426], [1.822757, 6.446191, 14.017703], [5.873945, 5.67106, 11.877564], [4.333857, 5.451921, 14.029961], [1.623825, 2.317066, 11.865507], [0.083779, 2.100554, 14.035534], [5.490052, 8.343974, 11.860903], [3.945221, 8.118195, 14.032735], [1.267106, 4.985283, 7.70403], [6.454673, 7.115001, 9.74265], [3.737356, 3.936149, 7.611332], [2.218124, 3.737341, 9.747581], [7.672274, 9.997227, 7.650485], [4.73076, 2.778066, 9.777833], [3.405565, 6.658443, 7.603923], [1.837532, 6.445634, 9.743015], [5.822449, 5.719678, 7.663186], [4.31896, 5.420477, 9.749637], [1.577604, 2.248399, 7.615941], [0.068312, 2.098346, 9.744383], [5.525261, 8.358697, 7.670649], [3.943599, 8.117592, 9.733845]]}, "relaxed_by_dft_angstrom": {"symbols": ["Ru", "Ru", "Ru", "Ru", "Ru", "Ru", "Ru", "Ru", "Ru", "Ru", "Ru", "Ru", "Ru", "Ru", "Ru", "Ru", "Ru", "Ru", "Ru", "Ru", "Ru", "Ru", "Ru", "Ru", "Ru", "Ru", "Ru", "Ru", "Ru", "Ru", "Ru", "Ru", "Ru", "Ru", "Ru", "Ru", "Ru", "Ru", "Ru", "Ru", "Ru", "Ru", "Ru", "Ru", "Ru", "Ru", "Ru", "Ru", "Ru", "Ru", "Ru", "Ru", "Ru", "P", "Ru", "Ru", "Ru", "Ru", "Ru", "Ru", "Ru", "Ru", "Ru", "Ru", "Ru", "Ru", "Ru", "Ru", "Ru", "Ru", "Ru", "Ru", "Ru", "Ru", "Ru", "Ru", "Ru", "Ru", "Ru", "Ru", "Ru", "Ru", "Ru", "Ru"], "cell": [[6.75925, 2.341473, 0.0], [1.35185, 7.024419, 0.0], [0.225308, 2.809767, 25.827049]], "positions": [[1.195172, 3.260836, 22.624118], [6.596923, 4.904805, 20.170142], [2.555143, 5.614411, 22.646408], [1.241119, 4.876929, 20.514891], [3.9165, 7.961434, 22.694455], [2.576344, 7.179754, 20.602429], [5.27423, 10.274048, 22.651653], [3.954491, 9.516836, 20.550158], [5.270901, 5.601314, 22.632024], [3.852581, 4.783916, 20.596753], [6.615649, 7.930952, 22.65179], [5.224957, 7.16481, 20.559812], [7.979577, 10.331814, 22.628894], [6.689488, 9.463541, 20.586236], [0.973383, 0.467062, 1.103083], [7.962593, 11.864152, 24.762417], [2.33205, 2.811938, 1.098201], [1.209047, 4.822881, 24.75491], [3.686387, 5.149913, 1.09857], [2.551641, 7.178027, 24.774353], [5.029637, 7.488075, 1.082674], [3.903098, 9.524073, 24.763788], [5.027756, 2.806622, 1.106809], [3.915706, 4.833214, 24.770913], [6.392179, 5.14297, 1.087321], [5.259718, 7.16439, 24.770538], [7.730217, 7.494618, 1.089321], [6.623965, 9.515876, 24.776168], [2.313092, 7.526098, 5.348162], [7.732107, 9.070642, 3.21143], [2.388008, 2.862067, 5.305006], [0.992114, 2.024343, 3.211001], [3.674743, 5.1511, 5.320059], [2.326003, 4.389364, 3.226171], [5.013203, 7.460176, 5.321736], [3.670482, 6.720468, 3.189863], [4.985834, 2.832515, 5.372412], [3.681345, 2.020286, 3.227712], [6.40053, 5.109964, 5.302659], [5.030075, 4.368169, 3.234955], [7.694882, 7.524957, 5.282859], [6.370654, 6.701894, 3.227284], [1.245789, 4.992621, 16.117221], [6.443767, 7.140914, 18.277291], [3.742943, 4.013676, 16.155335], [2.22643, 3.820552, 18.294613], [7.593674, 10.000422, 16.169413], [5.938214, 9.753277, 18.257485], [3.356501, 6.672995, 16.149291], [1.810495, 6.424593, 18.2716], [5.898288, 5.668254, 16.167693], [4.320169, 5.500133, 18.261437], [3.010565, 9.362752, 16.122643], [0.265679, 1.953726, 18.001236], [5.489677, 8.334781, 16.146809], [3.984876, 8.09266, 18.299446], [1.25293, 4.987175, 11.875297], [6.464487, 7.114059, 14.022186], [3.761658, 3.990404, 11.877389], [2.219409, 3.78076, 14.009825], [7.628339, 10.006262, 11.874465], [6.062788, 9.79641, 14.020531], [3.377141, 6.664835, 11.865994], [1.823529, 6.44347, 14.025998], [5.878446, 5.663922, 11.879072], [4.339494, 5.445776, 14.029874], [1.630523, 2.312226, 11.866807], [0.087441, 2.092044, 14.032362], [5.496286, 8.339535, 11.868162], [3.954744, 8.107406, 14.024416], [1.294907, 4.970076, 7.682083], [6.471574, 7.11425, 9.742411], [3.761581, 3.93819, 7.62193], [2.227926, 3.742372, 9.750605], [7.662887, 10.009557, 7.643145], [4.734129, 2.766837, 9.777564], [3.396921, 6.671752, 7.603251], [1.842113, 6.438938, 9.741779], [5.846235, 5.704732, 7.66661], [4.329427, 5.421721, 9.751601], [1.594217, 2.242569, 7.635036], [0.077535, 2.094057, 9.749325], [5.517544, 8.340697, 7.668269], [3.956332, 8.10867, 9.734507]]}}], "run_times": ["r²SCAN lattice constants in the DFT code (2 atoms): 54 s on 16 vCPUs (Intel Xeon).", "r²SCAN equation of state in the DFT code (2 atoms): 19 s on 16 vCPUs (AMD EPYC).", "vibrations with the learned potential PET-OMat (96 atoms): 56 s on 16 vCPUs (AMD EPYC).", "search for sites, and vibrations, with the learned potential PET-OMat, 4 runs (80 to 96 atoms): 94 to 250 s each on 16 vCPUs (AMD EPYC, Intel Xeon).", "r²SCAN relaxation, 13 runs (80 to 96 atoms): 39 to 1,874 s each on 16 vCPUs (AMD EPYC, Intel Xeon).", "search for the boundary's structure with the learned potential PET-OMat, 3 runs (80 to 88 atoms): 65 to 67 s each on 16 vCPUs (AMD EPYC)."]}